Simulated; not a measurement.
{"material": "H in Mo at 600 K", "family": "solutes at the grain boundaries of liners, plugs and other chip metals", "design": {"metal": "Mo", "solute": "H", "kelvin": 600}, "subject": "A solute's segregation to high-angle grain boundaries of a metal", "method": "The DFT code: r²SCAN with PAW at 420 eV and Gaussian smearing of 0.2 eV, extrapolated to none, with spin where the host is Co, and a starting spin on solutes that may keep one. One solute lies in a crystal of 96 to 128 atoms, or at one of three high-angle boundaries in a periodic bicrystal of 80 to 112. The learned potential PET-OMat (or PET-MAD, for Ti, and for O and F in Co, Mo and W) picks up to four sites at each, and DFT relaxes them. The boundaries' widths, the harmonic vibrations and the thermal expansion come from such a potential. White and Coghlan's isotherm combines the sites. Each energy is corrected, from DFT's stress, for the strain that the cell would release if the grain could swell or the boundary widen. The boundary's stiffness is the potential's.", "check_against_measurements": {"summary": "No usable free energy of one solute was found measured in any of these metals, so the checks are on others. On fourteen pairs in Cu, Ni, Al, Pt and Nb, the change between two solutes was 0.28 eV off, against 0.46 for predicting no change, and on ten in Fe it was 0.55 against 0.35, mostly since P and S were 1.1 and 0.7 eV too strong, with nearly every large change in the right direction. The measured values were about 0.6 of ours, so the error grows with the strength. Four pairs in hcp metals were checked, which is too few for a verdict. Ca and Y in Mg (−0.37 and −0.25 eV) were near the −0.32 and −0.27 that we derived from single boundaries' profiles (Mouhib 2024, whose own value from the peak is about −0.16, and Robson 2016). Co and Cr in Zr were too strong by 1.2 and 0.5 eV, against tracer diffusion's −0.07 and 0 (Corvalán Moya 2007), and the cause is unchecked. In an as-grown Ru film, which needn't be at equilibrium, one impurity that segregates in our calculation wasn't enriched at the boundaries (Wang and co-workers). Nothing checks the deepest site or the added volume, and the clean boundaries' energies, which the reports print, failed a check against hot metals, by threefold in W and Mo.", "properties": {"free energy of segregation to the boundaries": {"bar": "unchecked", "least_change_taken_as_resolved": "0.7 eV"}}, "failed": {"a clean boundary's energy": "an error in a change of 0.60 in the logarithm, against a bar of 0.30 and 0.50 for predicting no change"}}, "limits": "Three ordered boundaries stand for a polycrystal's. The sites fill independently, so solutes neither attract nor repel one another, beyond their own images 5 to 10 Å away. Whether the solute would dissolve or precipitate isn't tested. A site is set aside if the boundary rebuilds around it and stays so without the solute. In the small cell one grain can slide about 1 Å towards a solute. Such sites are kept, and their number is rough. A solute with no preference comes out near −0.05 eV, since the sites that are counted can make several monolayers. The boundaries in Ti, hcp Co and Au include twins or other boundaries of low energy, since some that are more general rebuild in the potential. r²SCAN in the DFT code gives hcp Co a fault of −75 mJ/m², against a measured 27 (Korner 1983), and magnetises Pd, which is held nonmagnetic here. The causes are unchecked. A solute with spin starts from one state in each cell, and no lower one is sought. In test cells of non-magnetic metals, of which only Cu's had a grain boundary, other starts lowered none by more than 0.13 eV, except Co in Au (0.7 eV). At the twist boundaries of Ti and hcp Co, the k-mesh lacks some of the cell's symmetry along its long axis, which the DFT code may warn of. The effect wasn't measured.", "values": [{"property": "volume that one dissolved atom adds", "value": 3.038, "unit": "Å³"}, {"property": "free energy of segregation to the boundaries", "value": -0.767, "unit": "eV"}, {"property": "segregation energy at the deepest site that was calculated", "value": -0.94, "unit": "eV"}], "free_energy_of_segregation_eV_by_kelvin": {"400": -0.812, "500": -0.788, "600": -0.767, "700": -0.748, "800": -0.731, "900": -0.715}, "report": "Mo is bcc here, with a = 3.151 Å and a bulk modulus of 271 GPa.\nIn the grain, H (interstitial, 4 neighbours at 1.83 Å and the next at 2.85) changes the volume by +3.04 Å³, or +19% of one Mo atom's. The learned potential PET-OMat relaxed that cell, and r²SCAN's forces on it were too small to ask for a further step.\nThe energy to move one H from the grain to each site, without vibrations, so that a negative one attracts it. The learned potential PET-OMat picked and first relaxed these sites, and r²SCAN in the DFT code relaxed them further wherever its forces asked for that. A site's number names a place in that clean boundary, and is the same for every solute in this metal. Its count can take in other sites that are nearly alike.\n  Σ3(111) tilt, clean 2.05 J/m² at 0 K:\n    -0.93 eV, counted as 5.8 sites/nm² (interstitial, 6 neighbours at 1.99–2.34 Å and the next at 3.34)\n    -0.57 eV, counted as 17.4 sites/nm² (interstitial, 4 neighbours at 1.84–1.93 Å and the next at 2.63)\n    -0.54 eV, counted as 5.8 sites/nm² (interstitial, 4 neighbours at 1.83–1.92 Å and the next at 2.64)\n  Σ5(310) tilt, clean 1.83 J/m² at 0 K:\n    -0.78 eV, counted as 6.4 sites/nm² (interstitial, 6 neighbours at 2.00–2.41 Å and the next at 2.89)\n    -0.75 eV, counted as 6.4 sites/nm² (interstitial, with like sites only 2.28 Å apart, 5 neighbours at 1.98–2.19 Å and the next at 2.76)\n    -0.51 eV, counted as 12.7 sites/nm² (interstitial, with like sites only 2.48 Å apart, 4 neighbours at 1.84–1.92 Å and the next at 2.94)\n  Σ5(210) tilt, clean 2.24 J/m² at 0 K:\n    -0.94 eV, counted as 4.5 sites/nm² (interstitial, 4 neighbours at 1.95–2.03 Å and the next at 2.70)\n    -0.88 eV, counted as 4.5 sites/nm² (interstitial, 4 neighbours at 1.94–2.00 Å and the next at 2.75)\n    -0.82 eV, counted as 4.5 sites/nm² (interstitial, 4 neighbours at 1.93–1.99 Å and the next at 2.54)\nTo the three boundaries together, at 600 K and a quarter of a monolayer, the free energy of segregation is -0.77 eV. It would be -0.75 without the vibrations and thermal expansion, which are the learned potential's, on the structures that it relaxed.", "cells": [{"cell": "clean grain", "k_mesh": [6, 6, 6], "energy_eV": -635852.1504372944, "stress_GPa": [[0.0661, 0.0, -0.0], [0.0, 0.0661, 0.0], [-0.0, 0.0, 0.0661]], "total_site_moment_bohr_magnetons": 0.0, "start_made_by": "the ideal lattice", "start_angstrom": {"symbols": ["Mo", "Mo", "Mo", "Mo", "Mo", "Mo", "Mo", "Mo", "Mo", "Mo", "Mo", "Mo", "Mo", "Mo", "Mo", "Mo", "Mo", "Mo", "Mo", "Mo", "Mo", "Mo", "Mo", "Mo", "Mo", "Mo", "Mo", "Mo", "Mo", "Mo", "Mo", "Mo", "Mo", "Mo", "Mo", "Mo", "Mo", "Mo", "Mo", "Mo", "Mo", "Mo", "Mo", "Mo", "Mo", "Mo", "Mo", "Mo", "Mo", "Mo", "Mo", "Mo", "Mo", "Mo", "Mo", "Mo", "Mo", "Mo", "Mo", "Mo", "Mo", "Mo", "Mo", "Mo", "Mo", "Mo", "Mo", "Mo", "Mo", "Mo", "Mo", "Mo", "Mo", "Mo", "Mo", "Mo", "Mo", "Mo", "Mo", "Mo", "Mo", "Mo", "Mo", "Mo", "Mo", "Mo", "Mo", "Mo", "Mo", "Mo", "Mo", "Mo", "Mo", "Mo", "Mo", "Mo", "Mo", "Mo", "Mo", "Mo", "Mo", "Mo", "Mo", "Mo", "Mo", "Mo", "Mo", "Mo", "Mo", "Mo", "Mo", "Mo", "Mo", "Mo", "Mo", "Mo", "Mo", "Mo", "Mo", "Mo", "Mo", "Mo", "Mo", "Mo", "Mo", "Mo", "Mo", "Mo"], "cell": [[12.6044, 0.0, 0.0], [0.0, 12.6044, 0.0], [0.0, 0.0, 12.6044]], "positions": [[0.0, 0.0, 0.0], [1.57555, 1.57555, 1.57555], [0.0, 0.0, 3.1511], [1.57555, 1.57555, 4.72665], [0.0, 0.0, 6.3022], [1.57555, 1.57555, 7.87775], [0.0, 0.0, 9.4533], [1.57555, 1.57555, 11.02885], [0.0, 3.1511, 0.0], [1.57555, 4.72665, 1.57555], [0.0, 3.1511, 3.1511], [1.57555, 4.72665, 4.72665], [0.0, 3.1511, 6.3022], [1.57555, 4.72665, 7.87775], [0.0, 3.1511, 9.4533], [1.57555, 4.72665, 11.02885], [0.0, 6.3022, 0.0], [1.57555, 7.87775, 1.57555], [0.0, 6.3022, 3.1511], [1.57555, 7.87775, 4.72665], [0.0, 6.3022, 6.3022], [1.57555, 7.87775, 7.87775], [0.0, 6.3022, 9.4533], [1.57555, 7.87775, 11.02885], [0.0, 9.4533, 0.0], [1.57555, 11.02885, 1.57555], [0.0, 9.4533, 3.1511], [1.57555, 11.02885, 4.72665], [0.0, 9.4533, 6.3022], [1.57555, 11.02885, 7.87775], [0.0, 9.4533, 9.4533], [1.57555, 11.02885, 11.02885], [3.1511, 0.0, 0.0], [4.72665, 1.57555, 1.57555], [3.1511, 0.0, 3.1511], [4.72665, 1.57555, 4.72665], [3.1511, 0.0, 6.3022], [4.72665, 1.57555, 7.87775], [3.1511, 0.0, 9.4533], [4.72665, 1.57555, 11.02885], [3.1511, 3.1511, 0.0], [4.72665, 4.72665, 1.57555], [3.1511, 3.1511, 3.1511], [4.72665, 4.72665, 4.72665], [3.1511, 3.1511, 6.3022], [4.72665, 4.72665, 7.87775], [3.1511, 3.1511, 9.4533], [4.72665, 4.72665, 11.02885], [3.1511, 6.3022, 0.0], [4.72665, 7.87775, 1.57555], [3.1511, 6.3022, 3.1511], [4.72665, 7.87775, 4.72665], [3.1511, 6.3022, 6.3022], [4.72665, 7.87775, 7.87775], [3.1511, 6.3022, 9.4533], [4.72665, 7.87775, 11.02885], [3.1511, 9.4533, 0.0], [4.72665, 11.02885, 1.57555], [3.1511, 9.4533, 3.1511], [4.72665, 11.02885, 4.72665], [3.1511, 9.4533, 6.3022], [4.72665, 11.02885, 7.87775], [3.1511, 9.4533, 9.4533], [4.72665, 11.02885, 11.02885], [6.3022, 0.0, 0.0], [7.87775, 1.57555, 1.57555], [6.3022, 0.0, 3.1511], [7.87775, 1.57555, 4.72665], [6.3022, 0.0, 6.3022], [7.87775, 1.57555, 7.87775], [6.3022, 0.0, 9.4533], [7.87775, 1.57555, 11.02885], [6.3022, 3.1511, 0.0], [7.87775, 4.72665, 1.57555], [6.3022, 3.1511, 3.1511], [7.87775, 4.72665, 4.72665], [6.3022, 3.1511, 6.3022], [7.87775, 4.72665, 7.87775], [6.3022, 3.1511, 9.4533], [7.87775, 4.72665, 11.02885], [6.3022, 6.3022, 0.0], [7.87775, 7.87775, 1.57555], [6.3022, 6.3022, 3.1511], [7.87775, 7.87775, 4.72665], [6.3022, 6.3022, 6.3022], [7.87775, 7.87775, 7.87775], [6.3022, 6.3022, 9.4533], [7.87775, 7.87775, 11.02885], [6.3022, 9.4533, 0.0], [7.87775, 11.02885, 1.57555], [6.3022, 9.4533, 3.1511], [7.87775, 11.02885, 4.72665], [6.3022, 9.4533, 6.3022], [7.87775, 11.02885, 7.87775], [6.3022, 9.4533, 9.4533], [7.87775, 11.02885, 11.02885], [9.4533, 0.0, 0.0], [11.02885, 1.57555, 1.57555], [9.4533, 0.0, 3.1511], [11.02885, 1.57555, 4.72665], [9.4533, 0.0, 6.3022], [11.02885, 1.57555, 7.87775], [9.4533, 0.0, 9.4533], [11.02885, 1.57555, 11.02885], [9.4533, 3.1511, 0.0], [11.02885, 4.72665, 1.57555], [9.4533, 3.1511, 3.1511], [11.02885, 4.72665, 4.72665], [9.4533, 3.1511, 6.3022], [11.02885, 4.72665, 7.87775], [9.4533, 3.1511, 9.4533], [11.02885, 4.72665, 11.02885], [9.4533, 6.3022, 0.0], [11.02885, 7.87775, 1.57555], [9.4533, 6.3022, 3.1511], [11.02885, 7.87775, 4.72665], [9.4533, 6.3022, 6.3022], [11.02885, 7.87775, 7.87775], [9.4533, 6.3022, 9.4533], [11.02885, 7.87775, 11.02885], [9.4533, 9.4533, 0.0], [11.02885, 11.02885, 1.57555], [9.4533, 9.4533, 3.1511], [11.02885, 11.02885, 4.72665], [9.4533, 9.4533, 6.3022], [11.02885, 11.02885, 7.87775], [9.4533, 9.4533, 9.4533], [11.02885, 11.02885, 11.02885]]}, "relaxed_by_dft_angstrom": {"symbols": ["Mo", "Mo", "Mo", "Mo", "Mo", "Mo", "Mo", "Mo", "Mo", "Mo", "Mo", "Mo", "Mo", "Mo", "Mo", "Mo", "Mo", "Mo", "Mo", "Mo", "Mo", "Mo", "Mo", "Mo", "Mo", "Mo", "Mo", "Mo", "Mo", "Mo", "Mo", "Mo", "Mo", "Mo", "Mo", "Mo", "Mo", "Mo", "Mo", "Mo", "Mo", "Mo", "Mo", "Mo", "Mo", "Mo", "Mo", "Mo", "Mo", "Mo", "Mo", "Mo", "Mo", "Mo", "Mo", "Mo", "Mo", "Mo", "Mo", "Mo", "Mo", "Mo", "Mo", "Mo", "Mo", "Mo", "Mo", "Mo", "Mo", "Mo", "Mo", "Mo", "Mo", "Mo", "Mo", "Mo", "Mo", "Mo", "Mo", "Mo", "Mo", "Mo", "Mo", "Mo", "Mo", "Mo", "Mo", "Mo", "Mo", "Mo", "Mo", "Mo", "Mo", "Mo", "Mo", "Mo", "Mo", "Mo", "Mo", "Mo", "Mo", "Mo", "Mo", "Mo", "Mo", "Mo", "Mo", "Mo", "Mo", "Mo", "Mo", "Mo", "Mo", "Mo", "Mo", "Mo", "Mo", "Mo", "Mo", "Mo", "Mo", "Mo", "Mo", "Mo", "Mo", "Mo", "Mo", "Mo"], "cell": [[12.6044, 0.0, 0.0], [0.0, 12.6044, 0.0], [0.0, 0.0, 12.6044]], "positions": [[0.0, 0.0, 0.0], [1.57555, 1.57555, 1.57555], [0.0, 0.0, 3.1511], [1.57555, 1.57555, 4.72665], [0.0, 0.0, 6.3022], [1.57555, 1.57555, 7.87775], [0.0, 0.0, 9.4533], [1.57555, 1.57555, 11.02885], [0.0, 3.1511, 0.0], [1.57555, 4.72665, 1.57555], [0.0, 3.1511, 3.1511], [1.57555, 4.72665, 4.72665], [0.0, 3.1511, 6.3022], [1.57555, 4.72665, 7.87775], [0.0, 3.1511, 9.4533], [1.57555, 4.72665, 11.02885], [0.0, 6.3022, 0.0], [1.57555, 7.87775, 1.57555], [0.0, 6.3022, 3.1511], [1.57555, 7.87775, 4.72665], [0.0, 6.3022, 6.3022], [1.57555, 7.87775, 7.87775], [0.0, 6.3022, 9.4533], [1.57555, 7.87775, 11.02885], [0.0, 9.4533, 0.0], [1.57555, 11.02885, 1.57555], [0.0, 9.4533, 3.1511], [1.57555, 11.02885, 4.72665], [0.0, 9.4533, 6.3022], [1.57555, 11.02885, 7.87775], [0.0, 9.4533, 9.4533], [1.57555, 11.02885, 11.02885], [3.1511, 0.0, 0.0], [4.72665, 1.57555, 1.57555], [3.1511, 0.0, 3.1511], [4.72665, 1.57555, 4.72665], [3.1511, 0.0, 6.3022], [4.72665, 1.57555, 7.87775], [3.1511, 0.0, 9.4533], [4.72665, 1.57555, 11.02885], [3.1511, 3.1511, 0.0], [4.72665, 4.72665, 1.57555], [3.1511, 3.1511, 3.1511], [4.72665, 4.72665, 4.72665], [3.1511, 3.1511, 6.3022], [4.72665, 4.72665, 7.87775], [3.1511, 3.1511, 9.4533], [4.72665, 4.72665, 11.02885], [3.1511, 6.3022, 0.0], [4.72665, 7.87775, 1.57555], [3.1511, 6.3022, 3.1511], [4.72665, 7.87775, 4.72665], [3.1511, 6.3022, 6.3022], [4.72665, 7.87775, 7.87775], [3.1511, 6.3022, 9.4533], [4.72665, 7.87775, 11.02885], [3.1511, 9.4533, 0.0], [4.72665, 11.02885, 1.57555], [3.1511, 9.4533, 3.1511], [4.72665, 11.02885, 4.72665], [3.1511, 9.4533, 6.3022], [4.72665, 11.02885, 7.87775], [3.1511, 9.4533, 9.4533], [4.72665, 11.02885, 11.02885], [6.3022, 0.0, 0.0], [7.87775, 1.57555, 1.57555], [6.3022, 0.0, 3.1511], [7.87775, 1.57555, 4.72665], [6.3022, 0.0, 6.3022], [7.87775, 1.57555, 7.87775], [6.3022, 0.0, 9.4533], [7.87775, 1.57555, 11.02885], [6.3022, 3.1511, 0.0], [7.87775, 4.72665, 1.57555], [6.3022, 3.1511, 3.1511], [7.87775, 4.72665, 4.72665], [6.3022, 3.1511, 6.3022], [7.87775, 4.72665, 7.87775], [6.3022, 3.1511, 9.4533], [7.87775, 4.72665, 11.02885], [6.3022, 6.3022, 0.0], [7.87775, 7.87775, 1.57555], [6.3022, 6.3022, 3.1511], [7.87775, 7.87775, 4.72665], [6.3022, 6.3022, 6.3022], [7.87775, 7.87775, 7.87775], [6.3022, 6.3022, 9.4533], [7.87775, 7.87775, 11.02885], [6.3022, 9.4533, 0.0], [7.87775, 11.02885, 1.57555], [6.3022, 9.4533, 3.1511], [7.87775, 11.02885, 4.72665], [6.3022, 9.4533, 6.3022], [7.87775, 11.02885, 7.87775], [6.3022, 9.4533, 9.4533], [7.87775, 11.02885, 11.02885], [9.4533, 0.0, 0.0], [11.02885, 1.57555, 1.57555], [9.4533, 0.0, 3.1511], [11.02885, 1.57555, 4.72665], [9.4533, 0.0, 6.3022], [11.02885, 1.57555, 7.87775], [9.4533, 0.0, 9.4533], [11.02885, 1.57555, 11.02885], [9.4533, 3.1511, 0.0], [11.02885, 4.72665, 1.57555], [9.4533, 3.1511, 3.1511], [11.02885, 4.72665, 4.72665], [9.4533, 3.1511, 6.3022], [11.02885, 4.72665, 7.87775], [9.4533, 3.1511, 9.4533], [11.02885, 4.72665, 11.02885], [9.4533, 6.3022, 0.0], [11.02885, 7.87775, 1.57555], [9.4533, 6.3022, 3.1511], [11.02885, 7.87775, 4.72665], [9.4533, 6.3022, 6.3022], [11.02885, 7.87775, 7.87775], [9.4533, 6.3022, 9.4533], [11.02885, 7.87775, 11.02885], [9.4533, 9.4533, 0.0], [11.02885, 11.02885, 1.57555], [9.4533, 9.4533, 3.1511], [11.02885, 11.02885, 4.72665], [9.4533, 9.4533, 6.3022], [11.02885, 11.02885, 7.87775], [9.4533, 9.4533, 9.4533], [11.02885, 11.02885, 11.02885]]}}, {"cell": "grain with one H", "site": "interstitial, 4 neighbours at 1.83 Å and the next at 2.85", "energy_from_the_grain_eV": 0.0, "k_mesh": [6, 6, 6], "energy_eV": -635867.4948742635, "stress_GPa": [[-0.3565, -0.0, -0.0], [-0.0, -0.3214, -0.0], [-0.0, -0.0, -0.3565]], "total_site_moment_bohr_magnetons": 0.0, "start_made_by": "relaxation in the learned potential PET-OMat", "start_angstrom": {"symbols": ["Mo", "Mo", "Mo", "Mo", "Mo", "Mo", "Mo", "Mo", "Mo", "Mo", "Mo", "Mo", "Mo", "Mo", "Mo", "Mo", "Mo", "Mo", "Mo", "Mo", "Mo", "Mo", "Mo", "Mo", "Mo", "Mo", "Mo", "Mo", "Mo", "Mo", "Mo", "Mo", "Mo", "Mo", "Mo", "Mo", "Mo", "Mo", "Mo", "Mo", "Mo", "Mo", "Mo", "Mo", "Mo", "Mo", "Mo", "Mo", "Mo", "Mo", "Mo", "Mo", "Mo", "Mo", "Mo", "Mo", "Mo", "Mo", "Mo", "Mo", "Mo", "Mo", "Mo", "Mo", "Mo", "Mo", "Mo", "Mo", "Mo", "Mo", "Mo", "Mo", "Mo", "Mo", "Mo", "Mo", "Mo", "Mo", "Mo", "Mo", "Mo", "Mo", "Mo", "Mo", "Mo", "Mo", "Mo", "Mo", "Mo", "Mo", "Mo", "Mo", "Mo", "Mo", "Mo", "Mo", "Mo", "Mo", "Mo", "Mo", "Mo", "Mo", "Mo", "Mo", "Mo", "Mo", "Mo", "Mo", "Mo", "Mo", "Mo", "Mo", "Mo", "Mo", "Mo", "Mo", "Mo", "Mo", "Mo", "Mo", "Mo", "Mo", "Mo", "Mo", "Mo", "Mo", "Mo", "Mo", "H"], "cell": [[12.6044, 0.0, 0.0], [0.0, 12.6044, 0.0], [0.0, 0.0, 12.6044]], "positions": [[-0.062467, -0.041667, 0.004485], [1.576203, 1.607592, 1.643155], [-0.002049, -0.004896, 3.160466], [1.576203, 1.573124, 4.739392], [0.00065, -0.003379, 6.306685], [1.576203, 1.573124, 7.873977], [-0.002049, -0.004896, 9.452904], [1.576203, 1.607592, 10.970215], [-0.009424, 3.155152, 0.004485], [1.576203, 4.729853, 1.580592], [-0.003722, 3.153948, 3.163929], [1.576203, 4.726002, 4.733625], [-0.000754, 3.149269, 6.306685], [1.576203, 4.726002, 7.879744], [-0.003722, 3.153948, 9.44944], [1.576203, 4.729853, 11.032777], [0.001529, 6.295967, 0.004485], [1.576203, 7.874358, 1.579159], [-1.2e-05, 6.298686, 3.155804], [1.576203, 7.874585, 4.7314], [-5e-06, 6.300747, 6.306685], [1.576203, 7.874585, 7.88197], [-1.2e-05, 6.298686, 9.457566], [1.576203, 7.874358, 11.034211], [9.5e-05, 9.440472, 0.004485], [1.576203, 11.015172, 1.590111], [6e-05, 9.44805, 3.1569], [1.576203, 11.026206, 4.733727], [0.000464, 9.44997, 6.306685], [1.576203, 11.026206, 7.879643], [6e-05, 9.44805, 9.456469], [1.576203, 11.015172, 11.023258], [3.214873, -0.041667, 0.004485], [4.732184, 1.57082, 1.582736], [3.154455, -0.004896, 3.160466], [4.728283, 1.571833, 4.73276], [3.151756, -0.003379, 6.306685], [4.728283, 1.571833, 7.88061], [3.154455, -0.004896, 9.452904], [4.732184, 1.57082, 11.030633], [3.161829, 3.155152, 0.004485], [4.728619, 4.722275, 1.580628], [3.156128, 3.153948, 3.163929], [4.729803, 4.72506, 4.732446], [3.15316, 3.149269, 6.306685], [4.729803, 4.72506, 7.880923], [3.156128, 3.153948, 9.44944], [4.728619, 4.722275, 11.032741], [3.150877, 6.295967, 0.004485], [4.727522, 7.871639, 1.5807], [3.152418, 6.298686, 3.155804], [4.727582, 7.873666, 4.73167], [3.152411, 6.300747, 6.306685], [4.727582, 7.873666, 7.881699], [3.152418, 6.298686, 9.457566], [4.727522, 7.871639, 11.03267], [3.152311, 9.440472, 0.004485], [4.735648, 11.016376, 1.58441], [3.152346, 9.44805, 3.1569], [4.728283, 11.023417, 4.731441], [3.151942, 9.44997, 6.306685], [4.728283, 11.023417, 7.881929], [3.152346, 9.44805, 9.456469], [4.735648, 11.016376, 11.02896], [6.311111, -0.0072, 0.004485], [7.878403, 1.569303, 1.580038], [6.304478, -0.005908, 3.156565], [7.878403, 1.571245, 4.731716], [6.303434, -0.005321, 6.306685], [7.878403, 1.571245, 7.881653], [6.304478, -0.005908, 9.456804], [7.878403, 1.569303, 11.033332], [6.305445, 3.144119, 0.004485], [7.878403, 4.720354, 1.580224], [6.303159, 3.146908, 3.156565], [7.878403, 4.72194, 4.730954], [6.303918, 3.146331, 6.306685], [7.878403, 4.72194, 7.882416], [6.303159, 3.146908, 9.456805], [7.878403, 4.720354, 11.033145], [6.303118, 6.295739, 0.004485], [7.878403, 7.869577, 1.580693], [6.303388, 6.296659, 3.155864], [7.878403, 7.873333, 4.730611], [6.302329, 6.296991, 6.306685], [7.878403, 7.873333, 7.882758], [6.303388, 6.296659, 9.457506], [7.878403, 7.869577, 11.032676], [6.305343, 9.444323, 0.004485], [7.878403, 11.021055, 1.581441], [6.304164, 9.445265, 3.158084], [7.878403, 11.023993, 4.732199], [6.302672, 9.448384, 6.306685], [7.878403, 11.023993, 7.88117], [6.304164, 9.445265, 9.455285], [7.878403, 11.021055, 11.031928], [9.445695, -0.0072, 0.004485], [11.024622, 1.57082, 1.582736], [9.452328, -0.005908, 3.156565], [11.028523, 1.571833, 4.73276], [9.453372, -0.005321, 6.306685], [11.028523, 1.571833, 7.88061], [9.452328, -0.005908, 9.456804], [11.024622, 1.57082, 11.030633], [9.451361, 3.144119, 0.004485], [11.028187, 4.722275, 1.580628], [9.453647, 3.146908, 3.156565], [11.027003, 4.72506, 4.732446], [9.452888, 3.146331, 6.306685], [11.027003, 4.72506, 7.880923], [9.453647, 3.146908, 9.456805], [11.028187, 4.722275, 11.032741], [9.453688, 6.295739, 0.004485], [11.029284, 7.871639, 1.5807], [9.453417, 6.296659, 3.155864], [11.029224, 7.873666, 4.73167], [9.454477, 6.296991, 6.306685], [11.029224, 7.873666, 7.881699], [9.453417, 6.296659, 9.457506], [11.029284, 7.871639, 11.03267], [9.451463, 9.444323, 0.004485], [11.021158, 11.016376, 1.58441], [9.452641, 9.445265, 3.158084], [11.028523, 11.023417, 4.731441], [9.454134, 9.448384, 6.306685], [11.028523, 11.023417, 7.881929], [9.452641, 9.445265, 9.455285], [11.021158, 11.016376, 11.02896], [1.576203, 0.782962, 0.004485]]}, "relaxed_by_dft_angstrom": {"symbols": ["Mo", "Mo", "Mo", "Mo", "Mo", "Mo", "Mo", "Mo", "Mo", "Mo", "Mo", "Mo", "Mo", "Mo", "Mo", "Mo", "Mo", "Mo", "Mo", "Mo", "Mo", "Mo", "Mo", "Mo", "Mo", "Mo", "Mo", "Mo", "Mo", "Mo", "Mo", "Mo", "Mo", "Mo", "Mo", "Mo", "Mo", "Mo", "Mo", "Mo", "Mo", "Mo", "Mo", "Mo", "Mo", "Mo", "Mo", "Mo", "Mo", "Mo", "Mo", "Mo", "Mo", "Mo", "Mo", "Mo", "Mo", "Mo", "Mo", "Mo", "Mo", "Mo", "Mo", "Mo", "Mo", "Mo", "Mo", "Mo", "Mo", "Mo", "Mo", "Mo", "Mo", "Mo", "Mo", "Mo", "Mo", "Mo", "Mo", "Mo", "Mo", "Mo", "Mo", "Mo", "Mo", "Mo", "Mo", "Mo", "Mo", "Mo", "Mo", "Mo", "Mo", "Mo", "Mo", "Mo", "Mo", "Mo", "Mo", "Mo", "Mo", "Mo", "Mo", "Mo", "Mo", "Mo", "Mo", "Mo", "Mo", "Mo", "Mo", "Mo", "Mo", "Mo", "Mo", "Mo", "Mo", "Mo", "Mo", "Mo", "Mo", "Mo", "Mo", "Mo", "Mo", "Mo", "Mo", "Mo", "H"], "cell": [[12.6044, 0.0, 0.0], [0.0, 12.6044, 0.0], [0.0, 0.0, 12.6044]], "positions": [[-0.062467, -0.041667, 0.004485], [1.576203, 1.607592, 1.643155], [-0.002049, -0.004896, 3.160466], [1.576203, 1.573124, 4.739393], [0.00065, -0.003379, 6.306685], [1.576203, 1.573124, 7.873977], [-0.002049, -0.004896, 9.452904], [1.576203, 1.607592, 10.970215], [-0.009424, 3.155152, 0.004485], [1.576203, 4.729853, 1.580593], [-0.003722, 3.153948, 3.16393], [1.576203, 4.726002, 4.733625], [-0.000754, 3.149269, 6.306685], [1.576203, 4.726002, 7.879745], [-0.003722, 3.153948, 9.44944], [1.576203, 4.729853, 11.032777], [0.001529, 6.295967, 0.004485], [1.576203, 7.874358, 1.579159], [-1.2e-05, 6.298686, 3.155804], [1.576203, 7.874585, 4.7314], [-5e-06, 6.300747, 6.306685], [1.576203, 7.874585, 7.88197], [-1.2e-05, 6.298686, 9.457566], [1.576203, 7.874358, 11.034211], [9.5e-05, 9.440472, 0.004485], [1.576203, 11.015172, 1.590111], [6e-05, 9.44805, 3.156901], [1.576203, 11.026206, 4.733727], [0.000464, 9.44997, 6.306685], [1.576203, 11.026206, 7.879643], [6e-05, 9.44805, 9.456469], [1.576203, 11.015172, 11.023258], [3.214873, -0.041667, 0.004485], [4.732184, 1.57082, 1.582737], [3.154455, -0.004896, 3.160466], [4.728283, 1.571833, 4.73276], [3.151756, -0.003379, 6.306685], [4.728283, 1.571833, 7.88061], [3.154455, -0.004896, 9.452904], [4.732184, 1.57082, 11.030633], [3.161829, 3.155152, 0.004485], [4.728619, 4.722275, 1.580628], [3.156128, 3.153948, 3.16393], [4.729803, 4.72506, 4.732446], [3.15316, 3.149269, 6.306685], [4.729803, 4.72506, 7.880923], [3.156128, 3.153948, 9.44944], [4.728619, 4.722275, 11.032742], [3.150877, 6.295967, 0.004485], [4.727522, 7.871639, 1.5807], [3.152418, 6.298686, 3.155804], [4.727582, 7.873666, 4.73167], [3.152411, 6.300747, 6.306685], [4.727582, 7.873666, 7.881699], [3.152418, 6.298686, 9.457566], [4.727522, 7.871639, 11.03267], [3.152311, 9.440472, 0.004485], [4.735648, 11.016376, 1.58441], [3.152346, 9.44805, 3.156901], [4.728283, 11.023417, 4.731441], [3.151942, 9.44997, 6.306685], [4.728283, 11.023417, 7.881929], [3.152346, 9.44805, 9.456469], [4.735648, 11.016376, 11.02896], [6.311111, -0.0072, 0.004485], [7.878403, 1.569303, 1.580038], [6.304478, -0.005908, 3.156565], [7.878403, 1.571245, 4.731716], [6.303434, -0.005321, 6.306685], [7.878403, 1.571245, 7.881654], [6.304478, -0.005908, 9.456805], [7.878403, 1.569303, 11.033332], [6.305445, 3.144119, 0.004485], [7.878403, 4.720354, 1.580224], [6.303159, 3.146908, 3.156565], [7.878403, 4.72194, 4.730954], [6.303918, 3.146331, 6.306685], [7.878403, 4.72194, 7.882416], [6.303159, 3.146908, 9.456805], [7.878403, 4.720354, 11.033146], [6.303118, 6.295739, 0.004485], [7.878403, 7.869577, 1.580693], [6.303388, 6.296659, 3.155864], [7.878403, 7.873333, 4.730611], [6.302329, 6.296991, 6.306685], [7.878403, 7.873333, 7.882759], [6.303388, 6.296659, 9.457506], [7.878403, 7.869577, 11.032677], [6.305343, 9.444323, 0.004485], [7.878403, 11.021055, 1.581442], [6.304164, 9.445265, 3.158085], [7.878403, 11.023993, 4.7322], [6.302672, 9.448384, 6.306685], [7.878403, 11.023993, 7.88117], [6.304164, 9.445265, 9.455285], [7.878403, 11.021055, 11.031928], [9.445695, -0.0072, 0.004485], [11.024622, 1.57082, 1.582737], [9.452328, -0.005908, 3.156565], [11.028523, 1.571833, 4.73276], [9.453372, -0.005321, 6.306685], [11.028523, 1.571833, 7.88061], [9.452328, -0.005908, 9.456805], [11.024622, 1.57082, 11.030633], [9.451361, 3.144119, 0.004485], [11.028187, 4.722275, 1.580628], [9.453647, 3.146908, 3.156565], [11.027003, 4.72506, 4.732446], [9.452888, 3.146331, 6.306685], [11.027003, 4.72506, 7.880923], [9.453647, 3.146908, 9.456805], [11.028187, 4.722275, 11.032742], [9.453688, 6.295739, 0.004485], [11.029284, 7.871639, 1.5807], [9.453417, 6.296659, 3.155864], [11.029224, 7.873666, 4.73167], [9.454477, 6.296991, 6.306685], [11.029224, 7.873666, 7.881699], [9.453417, 6.296659, 9.457506], [11.029284, 7.871639, 11.03267], [9.451463, 9.444323, 0.004485], [11.021158, 11.016376, 1.58441], [9.452641, 9.445265, 3.158085], [11.028523, 11.023417, 4.731441], [9.454134, 9.448384, 6.306685], [11.028523, 11.023417, 7.881929], [9.452641, 9.445265, 9.455285], [11.021158, 11.016376, 11.02896], [1.576203, 0.782962, 0.004485]]}}, {"cell": "clean Σ3(111) tilt boundary", "k_mesh": [5, 5, 2], "energy_eV": -476871.49597638065, "stress_GPa": [[2.1327, -0.0106, -0.0031], [-0.0106, 2.119, -0.0477], [-0.0031, -0.0477, 0.9486]], "total_site_moment_bohr_magnetons": 0.0, "start_made_by": "relaxation in the learned potential PET-OMat", "start_angstrom": {"symbols": ["Mo", "Mo", "Mo", "Mo", "Mo", "Mo", "Mo", "Mo", "Mo", "Mo", "Mo", "Mo", "Mo", "Mo", "Mo", "Mo", "Mo", "Mo", "Mo", "Mo", "Mo", "Mo", "Mo", "Mo", "Mo", "Mo", "Mo", "Mo", "Mo", "Mo", "Mo", "Mo", "Mo", "Mo", "Mo", "Mo", "Mo", "Mo", "Mo", "Mo", "Mo", "Mo", "Mo", "Mo", "Mo", "Mo", "Mo", "Mo", "Mo", "Mo", "Mo", "Mo", "Mo", "Mo", "Mo", "Mo", "Mo", "Mo", "Mo", "Mo", "Mo", "Mo", "Mo", "Mo", "Mo", "Mo", "Mo", "Mo", "Mo", "Mo", "Mo", "Mo", "Mo", "Mo", "Mo", "Mo", "Mo", "Mo", "Mo", "Mo", "Mo", "Mo", "Mo", "Mo", "Mo", "Mo", "Mo", "Mo", "Mo", "Mo", "Mo", "Mo", "Mo", "Mo", "Mo", "Mo"], "cell": [[8.912657, 0.0, 0.0], [4.456328, 7.718587, 0.0], [-1.931076, 0.771859, 22.430559]], "positions": [[-0.902626, 1.562331, 17.290466], [1.399694, 2.72393, 18.512611], [3.628939, 4.012371, 19.229863], [-0.82497, 1.433999, 20.139424], [1.400977, 2.724007, 21.103054], [3.631038, 4.007791, 21.969558], [1.105023, 0.664023, 0.485486], [3.335085, 1.947806, 1.35199], [5.561031, 3.237814, 2.315621], [1.107122, 0.659443, 3.225182], [3.336367, 1.947883, 3.942433], [5.638687, 3.109482, 5.164578], [1.254547, 2.976905, 16.066221], [5.712955, 8.122096, 15.34456], [3.481143, 1.694458, 14.435229], [1.254851, 2.977047, 13.47698], [5.709964, 8.125701, 12.613772], [3.482292, 1.692371, 11.679407], [1.25377, 2.979443, 10.775637], [1.254262, 0.405406, 9.841272], [3.48121, 1.694767, 8.978065], [1.254918, 2.977355, 8.019815], [1.25127, 0.409011, 7.110484], [3.481514, 1.694908, 6.388823], [1.325538, 5.421625, 17.290466], [3.627858, 6.583223, 18.512611], [5.857103, 7.871664, 19.229863], [1.403195, 5.293293, 20.139424], [3.629141, 6.5833, 21.103054], [5.859202, 7.867084, 21.969558], [3.333187, 4.523316, 0.485486], [5.563249, 5.8071, 1.35199], [7.789195, 7.097108, 2.315621], [3.335286, 4.518736, 3.225182], [5.564531, 5.807177, 3.942433], [7.866851, 6.968776, 5.164578], [3.482712, 6.836199, 16.066221], [3.484791, 4.262803, 15.34456], [5.709307, 5.553752, 14.435229], [3.483015, 6.83634, 13.47698], [3.4818, 4.266408, 12.613772], [5.710456, 5.551664, 11.679407], [3.481934, 6.838736, 10.775637], [3.482426, 4.264699, 9.841272], [5.709375, 5.55406, 8.978065], [3.483082, 6.836649, 8.019815], [3.479435, 4.268304, 7.110484], [5.709678, 5.554202, 6.388823], [3.553702, 1.562331, 17.290466], [5.856023, 2.72393, 18.512611], [8.085267, 4.012371, 19.229863], [3.631359, 1.433999, 20.139424], [5.857305, 2.724007, 21.103054], [8.087367, 4.007791, 21.969558], [5.561351, 0.664023, 0.485486], [7.791413, 1.947806, 1.35199], [10.017359, 3.237814, 2.315621], [5.56345, 0.659443, 3.225182], [7.792695, 1.947883, 3.942433], [10.095016, 3.109482, 5.164578], [5.710876, 2.976905, 16.066221], [10.169283, 8.122096, 15.34456], [7.937472, 1.694458, 14.435229], [5.711179, 2.977047, 13.47698], [10.166292, 8.125701, 12.613772], [7.93862, 1.692371, 11.679407], [5.710098, 2.979443, 10.775637], [5.71059, 0.405406, 9.841272], [7.937539, 1.694767, 8.978065], [5.711246, 2.977355, 8.019815], [5.707599, 0.409011, 7.110484], [7.937842, 1.694908, 6.388823], [5.781867, 5.421625, 17.290466], [8.084187, 6.583223, 18.512611], [10.313432, 7.871664, 19.229863], [5.859523, 5.293293, 20.139424], [8.085469, 6.5833, 21.103054], [10.315531, 7.867084, 21.969558], [7.789516, 4.523316, 0.485486], [10.019577, 5.8071, 1.35199], [12.245523, 7.097108, 2.315621], [7.791615, 4.518736, 3.225182], [10.020859, 5.807177, 3.942433], [12.32318, 6.968776, 5.164578], [7.93904, 6.836199, 16.066221], [7.941119, 4.262803, 15.34456], [10.165636, 5.553752, 14.435229], [7.939343, 6.83634, 13.47698], [7.938128, 4.266408, 12.613772], [10.166784, 5.551664, 11.679407], [7.938262, 6.838736, 10.775637], [7.938754, 4.264699, 9.841272], [10.165703, 5.55406, 8.978065], [7.93941, 6.836649, 8.019815], [7.935763, 4.268304, 7.110484], [10.166006, 5.554202, 6.388823]]}, "relaxed_by_dft_angstrom": {"symbols": ["Mo", "Mo", "Mo", "Mo", "Mo", "Mo", "Mo", "Mo", "Mo", "Mo", "Mo", "Mo", "Mo", "Mo", "Mo", "Mo", "Mo", "Mo", "Mo", "Mo", "Mo", "Mo", "Mo", "Mo", "Mo", "Mo", "Mo", "Mo", "Mo", "Mo", "Mo", "Mo", "Mo", "Mo", "Mo", "Mo", "Mo", "Mo", "Mo", "Mo", "Mo", "Mo", "Mo", "Mo", "Mo", "Mo", "Mo", "Mo", "Mo", "Mo", "Mo", "Mo", "Mo", "Mo", "Mo", "Mo", "Mo", "Mo", "Mo", "Mo", "Mo", "Mo", "Mo", "Mo", "Mo", "Mo", "Mo", "Mo", "Mo", "Mo", "Mo", "Mo", "Mo", "Mo", "Mo", "Mo", "Mo", "Mo", "Mo", "Mo", "Mo", "Mo", "Mo", "Mo", "Mo", "Mo", "Mo", "Mo", "Mo", "Mo", "Mo", "Mo", "Mo", "Mo", "Mo", "Mo"], "cell": [[8.912657, 0.0, 0.0], [4.456328, 7.718587, 0.0], [-1.931076, 0.771859, 22.430559]], "positions": [[-0.900266, 1.562659, 17.299248], [1.403379, 2.722577, 18.505559], [3.626514, 4.017454, 19.21225], [-0.82319, 1.432791, 20.157596], [1.39836, 2.728034, 21.085466], [3.630454, 4.008203, 21.99138], [1.105607, 0.66361, 0.463664], [3.337702, 1.943779, 1.369579], [5.559251, 3.239023, 2.297448], [1.109548, 0.654359, 3.242795], [3.332682, 1.949237, 3.949485], [5.636327, 3.109155, 5.155797], [1.253321, 2.978602, 16.075356], [5.714002, 8.118224, 15.353528], [3.479322, 1.69687, 14.428457], [1.25583, 2.973703, 13.498294], [5.709014, 8.126909, 12.601157], [3.481327, 1.693572, 11.690782], [1.254734, 2.978241, 10.764262], [1.255211, 0.404198, 9.853887], [3.480231, 1.69811, 8.95675], [1.256739, 2.974943, 8.026587], [1.250223, 0.412883, 7.101516], [3.48274, 1.693211, 6.379689], [1.327898, 5.421952, 17.299248], [3.631543, 6.58187, 18.505559], [5.854678, 7.876748, 19.21225], [1.404974, 5.292084, 20.157596], [3.626524, 6.587328, 21.085466], [5.858618, 7.867497, 21.99138], [3.333771, 4.522904, 0.463664], [5.565866, 5.803073, 1.369579], [7.787415, 7.098316, 2.297448], [3.337712, 4.513653, 3.242795], [5.560846, 5.80853, 3.949485], [7.864491, 6.968448, 5.155797], [3.481485, 6.837896, 16.075356], [3.485838, 4.258931, 15.353528], [5.707486, 5.556164, 14.428457], [3.483994, 6.832996, 13.498294], [3.48085, 4.267615, 12.601157], [5.709491, 5.552866, 11.690782], [3.482898, 6.837535, 10.764262], [3.483375, 4.263492, 9.853887], [5.708395, 5.557404, 8.95675], [3.484903, 6.834237, 8.026587], [3.478387, 4.272176, 7.101516], [5.710904, 5.552505, 6.379689], [3.556062, 1.562659, 17.299248], [5.859707, 2.722577, 18.505559], [8.082842, 4.017454, 19.21225], [3.633139, 1.432791, 20.157596], [5.854688, 2.728034, 21.085466], [8.086783, 4.008203, 21.99138], [5.561936, 0.66361, 0.463664], [7.79403, 1.943779, 1.369579], [10.01558, 3.239023, 2.297448], [5.565876, 0.654359, 3.242795], [7.789011, 1.949237, 3.949485], [10.092656, 3.109155, 5.155797], [5.70965, 2.978602, 16.075356], [10.17033, 8.118224, 15.353528], [7.935651, 1.69687, 14.428457], [5.712159, 2.973703, 13.498294], [10.165342, 8.126909, 12.601157], [7.937656, 1.693572, 11.690782], [5.711063, 2.978241, 10.764262], [5.71154, 0.404198, 9.853887], [7.936559, 1.69811, 8.95675], [5.713068, 2.974943, 8.026587], [5.706552, 0.412883, 7.101516], [7.939069, 1.693211, 6.379689], [5.784226, 5.421952, 17.299248], [8.087871, 6.58187, 18.505559], [10.311006, 7.876748, 19.21225], [5.861303, 5.292084, 20.157596], [8.082852, 6.587328, 21.085466], [10.314947, 7.867497, 21.99138], [7.7901, 4.522904, 0.463664], [10.022194, 5.803073, 1.369579], [12.243744, 7.098316, 2.297448], [7.79404, 4.513653, 3.242795], [10.017175, 5.80853, 3.949485], [12.32082, 6.968448, 5.155797], [7.937814, 6.837896, 16.075356], [7.942166, 4.258931, 15.353528], [10.163815, 5.556164, 14.428457], [7.940323, 6.832996, 13.498294], [7.937178, 4.267615, 12.601157], [10.16582, 5.552866, 11.690782], [7.939227, 6.837535, 10.764262], [7.939704, 4.263492, 9.853887], [10.164723, 5.557404, 8.95675], [7.941232, 6.834237, 8.026587], [7.934716, 4.272176, 7.101516], [10.167233, 5.552505, 6.379689]]}}, {"cell": "Σ3(111) tilt boundary with one H", "site": "interstitial, 6 neighbours at 1.99–2.34 Å and the next at 3.34", "energy_from_the_grain_eV": -0.926, "k_mesh": [5, 5, 2], "energy_eV": -476887.76887862256, "stress_GPa": [[1.9899, -0.0169, 0.1852], [-0.0169, 1.9173, -0.2942], [0.1852, -0.2942, 0.6685]], "total_site_moment_bohr_magnetons": 0.0, "start_made_by": "relaxation in the learned potential PET-OMat", "start_angstrom": {"symbols": ["Mo", "Mo", "Mo", "Mo", "Mo", "Mo", "Mo", "Mo", "Mo", "Mo", "Mo", "Mo", "Mo", "Mo", "Mo", "Mo", "Mo", "Mo", "Mo", "Mo", "Mo", "Mo", "Mo", "Mo", "Mo", "Mo", "Mo", "Mo", "Mo", "Mo", "Mo", "Mo", "Mo", "Mo", "Mo", "Mo", "Mo", "Mo", "Mo", "Mo", "Mo", "Mo", "Mo", "Mo", "Mo", "Mo", "Mo", "Mo", "Mo", "Mo", "Mo", "Mo", "Mo", "Mo", "Mo", "Mo", "Mo", "Mo", "Mo", "Mo", "Mo", "Mo", "Mo", "Mo", "Mo", "Mo", "Mo", "Mo", "Mo", "Mo", "Mo", "Mo", "Mo", "Mo", "Mo", "Mo", "Mo", "Mo", "Mo", "Mo", "Mo", "Mo", "Mo", "Mo", "Mo", "Mo", "Mo", "Mo", "Mo", "Mo", "Mo", "Mo", "Mo", "Mo", "Mo", "Mo", "H"], "cell": [[8.912657, 0.0, 0.0], [4.456328, 7.718587, 0.0], [-1.931076, 0.771859, 22.430559]], "positions": [[-0.900096, 1.558506, 17.299914], [1.396779, 2.763549, 18.516034], [3.614357, 4.066311, 19.223917], [-0.828765, 1.4808, 20.168439], [1.393098, 2.77167, 21.095576], [3.625031, 4.053705, 22.002603], [1.101686, 0.705756, 0.473314], [3.334444, 1.985079, 1.378759], [5.556995, 3.279236, 2.307883], [1.108703, 0.691589, 3.253628], [3.332496, 1.98658, 3.959509], [5.635328, 3.113915, 5.161621], [1.258123, 2.933746, 16.078252], [5.718889, 8.078821, 15.358849], [3.480679, 1.657633, 14.426643], [1.259326, 2.935903, 13.500217], [5.712325, 8.088561, 12.60324], [3.483486, 1.65714, 11.692075], [1.256101, 2.943371, 10.766354], [1.255657, 0.37105, 9.856124], [3.479859, 1.667181, 8.959635], [1.255693, 2.944833, 8.02997], [1.2482, 0.38624, 7.10286], [3.480214, 1.667694, 6.383017], [1.327536, 5.425073, 17.301559], [3.621556, 6.627222, 18.514432], [5.849131, 7.922374, 19.215964], [1.399398, 5.335611, 20.16805], [3.620791, 6.632881, 21.09379], [5.853773, 7.913094, 22.000595], [3.330206, 4.565945, 0.473859], [5.5627, 5.844663, 1.378459], [7.785445, 7.13851, 2.307045], [3.336807, 4.550781, 3.253541], [5.561142, 5.845988, 3.959472], [7.863859, 6.973219, 5.161755], [3.485287, 6.796677, 16.076984], [3.490844, 4.219249, 15.358579], [5.711781, 5.514804, 14.433747], [3.490682, 6.792377, 13.497919], [3.484275, 4.229391, 12.603167], [5.711564, 5.516125, 11.691753], [3.484745, 6.802274, 10.765203], [3.483934, 4.230156, 9.855994], [5.708209, 5.526093, 8.959477], [3.484108, 6.803865, 8.029253], [3.476102, 4.245593, 7.102996], [5.708185, 5.526736, 6.382728], [3.563219, 1.547834, 17.303647], [5.855051, 2.809058, 18.543219], [8.083476, 4.065219, 19.225299], [3.625133, 1.481097, 20.172656], [5.849435, 2.777357, 21.103637], [8.083442, 4.053031, 22.002906], [5.558601, 0.70584, 0.474252], [7.790793, 1.984993, 1.380311], [10.013755, 3.278919, 2.307978], [5.564544, 0.691294, 3.253508], [7.788538, 1.986994, 3.959988], [10.092039, 3.113991, 5.16178], [5.718325, 2.947677, 16.074096], [10.175883, 8.065945, 15.316326], [7.943192, 1.657183, 14.425201], [5.715749, 2.937746, 13.498669], [10.168267, 8.086875, 12.596975], [7.939758, 1.656955, 11.692042], [5.712379, 2.943374, 10.766377], [5.711934, 0.371093, 9.852872], [7.936629, 1.66715, 8.959588], [5.711933, 2.945272, 8.029438], [5.70454, 0.386439, 7.103502], [7.936834, 1.667685, 6.38321], [5.78433, 5.434162, 17.304728], [8.085084, 6.623131, 18.514483], [10.302137, 7.926857, 19.237557], [5.85576, 5.34695, 20.170988], [8.07787, 6.632472, 21.094502], [10.31053, 7.910943, 22.001671], [7.786462, 4.567203, 0.474862], [10.018872, 5.844424, 1.378668], [12.241866, 7.138066, 2.309712], [7.793123, 4.551011, 3.253865], [10.016664, 5.845698, 3.959697], [12.319954, 6.97326, 5.16122], [7.944375, 6.795738, 16.078584], [7.946472, 4.220044, 15.3566], [10.168186, 5.508977, 14.428082], [7.940792, 6.793108, 13.498526], [7.939887, 4.229848, 12.602207], [10.167868, 5.516092, 11.69118], [7.939836, 6.802424, 10.765114], [7.940264, 4.23014, 9.855741], [10.164514, 5.526029, 8.959365], [7.939407, 6.803916, 8.029276], [7.932551, 4.2456, 7.102954], [10.164573, 5.526953, 6.383051], [5.689508, 1.292616, 17.261005]]}, "relaxed_by_dft_angstrom": {"symbols": ["Mo", "Mo", "Mo", "Mo", "Mo", "Mo", "Mo", "Mo", "Mo", "Mo", "Mo", "Mo", "Mo", "Mo", "Mo", "Mo", "Mo", "Mo", "Mo", "Mo", "Mo", "Mo", "Mo", "Mo", "Mo", "Mo", "Mo", "Mo", "Mo", "Mo", "Mo", "Mo", "Mo", "Mo", "Mo", "Mo", "Mo", "Mo", "Mo", "Mo", "Mo", "Mo", "Mo", "Mo", "Mo", "Mo", "Mo", "Mo", "Mo", "Mo", "Mo", "Mo", "Mo", "Mo", "Mo", "Mo", "Mo", "Mo", "Mo", "Mo", "Mo", "Mo", "Mo", "Mo", "Mo", "Mo", "Mo", "Mo", "Mo", "Mo", "Mo", "Mo", "Mo", "Mo", "Mo", "Mo", "Mo", "Mo", "Mo", "Mo", "Mo", "Mo", "Mo", "Mo", "Mo", "Mo", "Mo", "Mo", "Mo", "Mo", "Mo", "Mo", "Mo", "Mo", "Mo", "Mo", "H"], "cell": [[8.912657, 0.0, 0.0], [4.456328, 7.718587, 0.0], [-1.931076, 0.771859, 22.430559]], "positions": [[-0.900931, 1.56246, 17.296048], [1.388381, 2.770491, 18.519273], [3.608882, 4.067931, 19.226659], [-0.831443, 1.48699, 20.1688], [1.391555, 2.774962, 21.099386], [3.623167, 4.057475, 22.004733], [1.099321, 0.710739, 0.476201], [3.332433, 1.989128, 1.381845], [5.555552, 3.284209, 2.311056], [1.106191, 0.693824, 3.257262], [3.33076, 1.991458, 3.961672], [5.634704, 3.114136, 5.161787], [1.265843, 2.922628, 16.077775], [5.724514, 8.07384, 15.352702], [3.486648, 1.654791, 14.424083], [1.262997, 2.933955, 13.498476], [5.715953, 8.085009, 12.600492], [3.486576, 1.653851, 11.689287], [1.257897, 2.940857, 10.7648], [1.25749, 0.368503, 9.853329], [3.481091, 1.665384, 8.958774], [1.256942, 2.9413, 8.026034], [1.249473, 0.382643, 7.100109], [3.482029, 1.662708, 6.383615], [1.326799, 5.419899, 17.301886], [3.616465, 6.63143, 18.515364], [5.844145, 7.925401, 19.223164], [1.395027, 5.339291, 20.169816], [3.621108, 6.632469, 21.097532], [5.851209, 7.918447, 22.0038], [3.327879, 4.572049, 0.475688], [5.559642, 5.848083, 1.379369], [7.783603, 7.144391, 2.311115], [3.334022, 4.554142, 3.257767], [5.559593, 5.850318, 3.961218], [7.862728, 6.973566, 5.161489], [3.490813, 6.788343, 16.07173], [3.494574, 4.215601, 15.355846], [5.716734, 5.508619, 14.431995], [3.494062, 6.790491, 13.494388], [3.48775, 4.226381, 12.600151], [5.714191, 5.51505, 11.689508], [3.485554, 6.800981, 10.764921], [3.486007, 4.227346, 9.853313], [5.709715, 5.524247, 8.958869], [3.485843, 6.800053, 8.025539], [3.477423, 4.241883, 7.09997], [5.70951, 5.522556, 6.383102], [3.559593, 1.552637, 17.302556], [5.846211, 2.810592, 18.547909], [8.077438, 4.066824, 19.22896], [3.618478, 1.487535, 20.173267], [5.847889, 2.780458, 21.110436], [8.080184, 4.057095, 22.004719], [5.556262, 0.710931, 0.477181], [7.789048, 1.987219, 1.38206], [10.011766, 3.283989, 2.3111], [5.561426, 0.693784, 3.257474], [7.786868, 1.99166, 3.962236], [10.090741, 3.114194, 5.161258], [5.725868, 2.948296, 16.070719], [10.181368, 8.06769, 15.313889], [7.948899, 1.654351, 14.422672], [5.71948, 2.940367, 13.491168], [10.171206, 8.085167, 12.601717], [7.942318, 1.653742, 11.689356], [5.714454, 2.939361, 10.765339], [5.713761, 0.368137, 9.850489], [7.938286, 1.665417, 8.958746], [5.713456, 2.94196, 8.024864], [5.705734, 0.382892, 7.101637], [7.938579, 1.662692, 6.383686], [5.78206, 5.435383, 17.30527], [8.074547, 6.626125, 18.518026], [10.298128, 7.923844, 19.246255], [5.850903, 5.349575, 20.170946], [8.07463, 6.63245, 21.098695], [10.307488, 7.917737, 21.999636], [7.784072, 4.574412, 0.477626], [10.017803, 5.847913, 1.380058], [12.24014, 7.143119, 2.312076], [7.790122, 4.554161, 3.256956], [10.014377, 5.850112, 3.961528], [12.318834, 6.973143, 5.160883], [7.950702, 6.786466, 16.072654], [7.95459, 4.21664, 15.353927], [10.173657, 5.501538, 14.425453], [7.943552, 6.790128, 13.493958], [7.942857, 4.226724, 12.6], [10.170808, 5.513573, 11.689505], [7.943236, 6.800797, 10.764587], [7.941737, 4.22734, 9.853301], [10.166012, 5.523845, 8.958869], [7.940585, 6.799577, 8.025541], [7.934083, 4.242225, 7.099457], [10.166913, 5.522541, 6.383799], [5.683426, 1.295585, 17.261689]]}}, {"cell": "Σ3(111) tilt boundary with one H", "site": "interstitial, 4 neighbours at 1.84–1.93 Å and the next at 2.63", "energy_from_the_grain_eV": -0.567, "k_mesh": [5, 5, 2], "energy_eV": -476887.4078826427, "stress_GPa": [[1.7802, -0.0203, 0.0887], [-0.0203, 1.6328, -0.0285], [0.0887, -0.0285, 0.4629]], "total_site_moment_bohr_magnetons": 0.0, "start_made_by": "relaxation in the learned potential PET-OMat", "start_angstrom": {"symbols": ["Mo", "Mo", "Mo", "Mo", "Mo", "Mo", "Mo", "Mo", "Mo", "Mo", "Mo", "Mo", "Mo", "Mo", "Mo", "Mo", "Mo", "Mo", "Mo", "Mo", "Mo", "Mo", "Mo", "Mo", "Mo", "Mo", "Mo", "Mo", "Mo", "Mo", "Mo", "Mo", "Mo", "Mo", "Mo", "Mo", "Mo", "Mo", "Mo", "Mo", "Mo", "Mo", "Mo", "Mo", "Mo", "Mo", "Mo", "Mo", "Mo", "Mo", "Mo", "Mo", "Mo", "Mo", "Mo", "Mo", "Mo", "Mo", "Mo", "Mo", "Mo", "Mo", "Mo", "Mo", "Mo", "Mo", "Mo", "Mo", "Mo", "Mo", "Mo", "Mo", "Mo", "Mo", "Mo", "Mo", "Mo", "Mo", "Mo", "Mo", "Mo", "Mo", "Mo", "Mo", "Mo", "Mo", "Mo", "Mo", "Mo", "Mo", "Mo", "Mo", "Mo", "Mo", "Mo", "Mo", "H"], "cell": [[8.912657, 0.0, 0.0], [4.456328, 7.718587, 0.0], [-1.931076, 0.771859, 22.430559]], "positions": [[-0.910531, 1.57003, 17.300922], [1.363488, 2.68929, 18.512875], [3.583342, 3.992622, 19.231464], [-0.867423, 1.405925, 20.160857], [1.354498, 2.697943, 21.091456], [3.586524, 3.979768, 22.000071], [1.061726, 0.635136, 0.469451], [3.293824, 1.91558, 1.375617], [5.514713, 3.210929, 2.304552], [1.066729, 0.628156, 3.248605], [3.288876, 1.921354, 3.95277], [5.633043, 3.108041, 5.160685], [1.24431, 3.010187, 16.079899], [5.748638, 8.141834, 15.36274], [3.525487, 1.704774, 14.398656], [1.287901, 3.006612, 13.491923], [5.744045, 8.160597, 12.598012], [3.517027, 1.724669, 11.685946], [1.291944, 3.009925, 10.761939], [1.291879, 0.436227, 9.852984], [3.515903, 1.728624, 8.954193], [1.293526, 3.006072, 8.027585], [1.285743, 0.443597, 7.101139], [3.518972, 1.72303, 6.381294], [1.3213, 5.418588, 17.305839], [3.58786, 6.550932, 18.514619], [5.807439, 7.844234, 19.223334], [1.359372, 5.26052, 20.164658], [3.583984, 6.557656, 21.094986], [5.812462, 7.837105, 21.999276], [3.289006, 4.492864, 0.469954], [5.522474, 5.774633, 1.376125], [7.742138, 7.069134, 2.303908], [3.29471, 4.487318, 3.248827], [5.517116, 5.780931, 3.953493], [7.861179, 6.967193, 5.160728], [3.51813, 6.886132, 16.085949], [3.532214, 4.359318, 15.336339], [5.746509, 5.600127, 14.419512], [3.519683, 6.875066, 13.497497], [3.517048, 4.302296, 12.596726], [5.744658, 5.586327, 11.6889], [3.51944, 6.869533, 10.763549], [3.519956, 4.29467, 9.851889], [5.744144, 5.588381, 8.956139], [3.521973, 6.865727, 8.027109], [3.514114, 4.303387, 7.102081], [5.747282, 5.581975, 6.381655], [3.5842, 1.486453, 17.402667], [5.812082, 2.693285, 18.50421], [8.039817, 3.989087, 19.21498], [3.58971, 1.400349, 20.186577], [5.811808, 2.698639, 21.09154], [8.042586, 3.978492, 21.997335], [5.517888, 0.634029, 0.473018], [7.750864, 1.915585, 1.375288], [9.971099, 3.210147, 2.303683], [5.523278, 0.62794, 3.247679], [7.745294, 1.921429, 3.95308], [10.089425, 3.107952, 5.160945], [5.75633, 3.01668, 16.069366], [10.201601, 8.151195, 15.361525], [7.967522, 1.728104, 14.421866], [5.746475, 3.006227, 13.494558], [10.202714, 8.158025, 12.596184], [7.973573, 1.727038, 11.68901], [5.746434, 3.0096, 10.762322], [5.748107, 0.435902, 9.853031], [7.972197, 1.728737, 8.956346], [5.750484, 3.006042, 8.027191], [5.742506, 0.443564, 7.100967], [7.975423, 1.722885, 6.381231], [5.779485, 5.414045, 17.308139], [8.04662, 6.551808, 18.509189], [10.274121, 7.844794, 19.227487], [5.81863, 5.261485, 20.165062], [8.039365, 6.557326, 21.091642], [10.273791, 7.836872, 21.99986], [7.74703, 4.492965, 0.470732], [9.978698, 5.774417, 1.375162], [12.199961, 7.069098, 2.303888], [7.751641, 4.487182, 3.248697], [9.97337, 5.781003, 3.953021], [12.317551, 6.967225, 5.160788], [7.973409, 6.850973, 16.075461], [7.962783, 4.289926, 15.356592], [10.200653, 5.595404, 14.426162], [7.977368, 6.859806, 13.497069], [7.973506, 4.29887, 12.596002], [10.203821, 5.585669, 11.690542], [7.975483, 6.869052, 10.762301], [7.976422, 4.295507, 9.852098], [10.2005, 5.588486, 8.956573], [7.97842, 6.865525, 8.027029], [7.970626, 4.303001, 7.101715], [10.203565, 5.581926, 6.381321], [3.115283, 2.659869, 16.034715]]}, "relaxed_by_dft_angstrom": {"symbols": ["Mo", "Mo", "Mo", "Mo", "Mo", "Mo", "Mo", "Mo", "Mo", "Mo", "Mo", "Mo", "Mo", "Mo", "Mo", "Mo", "Mo", "Mo", "Mo", "Mo", "Mo", "Mo", "Mo", "Mo", "Mo", "Mo", "Mo", "Mo", "Mo", "Mo", "Mo", "Mo", "Mo", "Mo", "Mo", "Mo", "Mo", "Mo", "Mo", "Mo", "Mo", "Mo", "Mo", "Mo", "Mo", "Mo", "Mo", "Mo", "Mo", "Mo", "Mo", "Mo", "Mo", "Mo", "Mo", "Mo", "Mo", "Mo", "Mo", "Mo", "Mo", "Mo", "Mo", "Mo", "Mo", "Mo", "Mo", "Mo", "Mo", "Mo", "Mo", "Mo", "Mo", "Mo", "Mo", "Mo", "Mo", "Mo", "Mo", "Mo", "Mo", "Mo", "Mo", "Mo", "Mo", "Mo", "Mo", "Mo", "Mo", "Mo", "Mo", "Mo", "Mo", "Mo", "Mo", "Mo", "H"], "cell": [[8.912657, 0.0, 0.0], [4.456328, 7.718587, 0.0], [-1.931076, 0.771859, 22.430559]], "positions": [[-0.909425, 1.57216, 17.296329], [1.35896, 2.696521, 18.521715], [3.579497, 3.999945, 19.243396], [-0.873426, 1.40808, 20.160147], [1.351672, 2.698379, 21.099914], [3.583688, 3.980012, 22.000833], [1.058326, 0.63529, 0.474187], [3.294913, 1.916827, 1.378012], [5.513969, 3.210092, 2.30684], [1.067658, 0.62911, 3.249636], [3.289018, 1.920581, 3.954059], [5.631165, 3.111188, 5.160204], [1.270517, 2.995869, 16.075292], [5.747145, 8.129577, 15.354344], [3.528064, 1.708111, 14.405253], [1.282876, 3.006267, 13.486203], [5.749257, 8.160705, 12.596094], [3.517315, 1.726038, 11.681042], [1.291744, 3.01217, 10.759961], [1.291499, 0.437121, 9.848811], [3.5138, 1.729085, 8.95522], [1.291204, 3.008823, 8.024429], [1.280439, 0.443322, 7.099444], [3.516106, 1.725727, 6.381179], [1.333541, 5.419736, 17.307942], [3.579888, 6.551494, 18.517085], [5.803938, 7.843, 19.231067], [1.352643, 5.262356, 20.168328], [3.583121, 6.559673, 21.102927], [5.807541, 7.836264, 22.002947], [3.28615, 4.492956, 0.473975], [5.522731, 5.773782, 1.379055], [7.740951, 7.068802, 2.306108], [3.295614, 4.487755, 3.251715], [5.516382, 5.781412, 3.95399], [7.859166, 6.971744, 5.160011], [3.522371, 6.878547, 16.082972], [3.538659, 4.360167, 15.322548], [5.750838, 5.59533, 14.416598], [3.520386, 6.877121, 13.493286], [3.518682, 4.300799, 12.596961], [5.745123, 5.586591, 11.683995], [3.519085, 6.87095, 10.762633], [3.519512, 4.296565, 9.84669], [5.741388, 5.588768, 8.955167], [3.520069, 6.868235, 8.023037], [3.509087, 4.303773, 7.100047], [5.745739, 5.583518, 6.38031], [3.576287, 1.49417, 17.426604], [5.798323, 2.697078, 18.502525], [8.037494, 3.990003, 19.21479], [3.58389, 1.399656, 20.191785], [5.811969, 2.697867, 21.096159], [8.039035, 3.977464, 22.000877], [5.515837, 0.632709, 0.475611], [7.749691, 1.917017, 1.3772], [9.969518, 3.209923, 2.307581], [5.524428, 0.628582, 3.25152], [7.745795, 1.920984, 3.952655], [10.087984, 3.11137, 5.161555], [5.767148, 3.008309, 16.061145], [10.203605, 8.145722, 15.359474], [7.976402, 1.725179, 14.421021], [5.752729, 3.006158, 13.489015], [10.201556, 8.159903, 12.598456], [7.97456, 1.727955, 11.683088], [5.747533, 3.011314, 10.760721], [5.74799, 0.43672, 9.849507], [7.970066, 1.728653, 8.955738], [5.749126, 3.008155, 8.024091], [5.73738, 0.443154, 7.099053], [7.972162, 1.724957, 6.379423], [5.770697, 5.424143, 17.308862], [8.041193, 6.551965, 18.501778], [10.273329, 7.845082, 19.231726], [5.816735, 5.262735, 20.165363], [8.039151, 6.556447, 21.094178], [10.272344, 7.836828, 22.003759], [7.744872, 4.492814, 0.473307], [9.978305, 5.774945, 1.376377], [12.198738, 7.069161, 2.306683], [7.752547, 4.488637, 3.252507], [9.973922, 5.781228, 3.951943], [12.316594, 6.970613, 5.161328], [7.977354, 6.845277, 16.062754], [7.972629, 4.281299, 15.355904], [10.206319, 5.589959, 14.426329], [7.977838, 6.854273, 13.489477], [7.977098, 4.298614, 12.595332], [10.205603, 5.58635, 11.685255], [7.976519, 6.869793, 10.760061], [7.975748, 4.298149, 9.848309], [10.19893, 5.588795, 8.954996], [7.977029, 6.868135, 8.023605], [7.965687, 4.301728, 7.10018], [10.200229, 5.583481, 6.378803], [3.163384, 2.640797, 16.044223]]}}, {"cell": "Σ3(111) tilt boundary with one H", "site": "interstitial, 4 neighbours at 1.83–1.92 Å and the next at 2.64", "energy_from_the_grain_eV": -0.543, "k_mesh": [5, 5, 2], "energy_eV": -476887.3846756951, "stress_GPa": [[1.5531, -0.0633, 0.007], [-0.0633, 1.6394, -0.4051], [0.007, -0.4051, 0.5259]], "total_site_moment_bohr_magnetons": 0.0, "start_made_by": "relaxation in the learned potential PET-OMat", "start_angstrom": {"symbols": ["Mo", "Mo", "Mo", "Mo", "Mo", "Mo", "Mo", "Mo", "Mo", "Mo", "Mo", "Mo", "Mo", "Mo", "Mo", "Mo", "Mo", "Mo", "Mo", "Mo", "Mo", "Mo", "Mo", "Mo", "Mo", "Mo", "Mo", "Mo", "Mo", "Mo", "Mo", "Mo", "Mo", "Mo", "Mo", "Mo", "Mo", "Mo", "Mo", "Mo", "Mo", "Mo", "Mo", "Mo", "Mo", "Mo", "Mo", "Mo", "Mo", "Mo", "Mo", "Mo", "Mo", "Mo", "Mo", "Mo", "Mo", "Mo", "Mo", "Mo", "Mo", "Mo", "Mo", "Mo", "Mo", "Mo", "Mo", "Mo", "Mo", "Mo", "Mo", "Mo", "Mo", "Mo", "Mo", "Mo", "Mo", "Mo", "Mo", "Mo", "Mo", "Mo", "Mo", "Mo", "Mo", "Mo", "Mo", "Mo", "Mo", "Mo", "Mo", "Mo", "Mo", "Mo", "Mo", "Mo", "H"], "cell": [[8.912657, 0.0, 0.0], [4.456328, 7.718587, 0.0], [-1.931076, 0.771859, 22.430559]], "positions": [[-0.904335, 1.555695, 17.311177], [1.325302, 2.653863, 18.505791], [3.547586, 3.950684, 19.211159], [-0.904912, 1.357899, 20.159381], [1.318218, 2.651678, 21.085997], [3.54826, 3.926799, 21.990935], [1.023742, 0.576573, 0.460699], [3.255519, 1.858184, 1.368751], [5.475744, 3.146964, 2.299168], [1.025569, 0.556338, 3.230021], [3.245352, 1.856196, 3.95071], [5.623379, 3.100962, 5.160079], [1.319967, 3.037658, 16.085858], [5.778596, 8.179675, 15.37052], [3.547483, 1.762989, 14.442112], [1.322029, 3.041543, 13.512004], [5.777327, 8.199284, 12.613609], [3.54863, 1.769277, 11.704194], [1.321991, 3.056643, 10.782045], [1.32394, 0.484669, 9.870181], [3.54645, 1.781299, 8.970362], [1.307071, 3.03901, 8.07237], [1.316382, 0.504531, 7.101538], [3.555994, 1.778001, 6.386164], [1.323968, 5.415281, 17.311038], [3.553874, 6.513473, 18.505137], [5.776006, 7.810217, 19.211471], [1.32403, 5.218838, 20.158834], [3.545937, 6.511089, 21.085623], [5.777769, 7.787719, 21.992281], [3.252746, 4.439623, 0.461029], [5.484378, 5.71688, 1.364946], [7.708621, 7.008065, 2.303591], [3.261501, 4.426462, 3.228663], [5.47726, 5.716708, 3.945083], [7.866698, 6.970293, 5.168595], [3.547751, 6.896883, 16.085568], [3.550743, 4.320971, 15.368873], [5.775819, 5.623133, 14.442154], [3.550839, 6.901617, 13.509489], [3.548727, 4.339298, 12.615304], [5.777954, 5.627967, 11.703786], [3.55328, 6.914771, 10.777378], [3.554896, 4.346474, 9.870044], [5.786617, 5.645391, 8.968756], [3.561931, 6.92545, 8.043411], [3.616908, 4.387441, 7.137931], [5.796432, 5.647033, 6.377023], [3.552113, 1.555658, 17.311092], [5.78169, 2.65421, 18.505594], [8.003726, 3.950888, 19.212451], [3.55157, 1.35855, 20.159965], [5.773773, 2.65192, 21.08644], [8.004673, 3.92842, 21.988032], [5.479465, 0.579964, 0.464445], [7.711375, 1.860054, 1.368345], [9.929401, 3.14787, 2.27444], [5.487206, 0.566276, 3.246587], [7.705675, 1.852161, 3.950365], [10.021485, 3.051343, 5.05333], [5.776136, 3.037572, 16.08575], [10.234855, 8.180046, 15.369382], [8.003832, 1.763418, 14.442172], [5.778743, 3.041991, 13.509819], [10.233875, 8.199362, 12.614714], [8.005606, 1.768592, 11.704793], [5.780151, 3.058265, 10.778072], [5.779309, 0.486191, 9.870348], [8.000058, 1.775395, 8.968758], [5.794427, 3.065784, 8.047189], [5.763461, 0.516735, 7.110744], [7.989753, 1.769707, 6.386715], [5.780189, 5.41499, 17.311072], [8.00953, 6.513233, 18.506075], [10.231678, 7.810337, 19.211041], [5.778879, 5.218649, 20.159995], [8.002212, 6.511595, 21.087603], [10.231608, 7.787769, 21.991602], [7.705747, 4.441297, 0.462559], [9.93963, 5.718203, 1.372566], [12.157057, 7.00692, 2.298067], [7.708687, 4.43002, 3.240441], [9.937613, 5.708664, 3.959008], [12.309159, 6.959545, 5.164331], [8.0045, 6.896844, 16.086363], [8.006499, 4.320933, 15.369949], [10.231622, 5.623005, 14.441556], [8.006509, 6.901527, 13.509869], [8.005506, 4.339807, 12.614137], [10.234282, 5.62722, 11.706067], [8.008734, 6.917349, 10.778998], [8.008848, 4.347586, 9.869123], [10.231272, 5.644444, 8.976767], [8.006946, 6.927182, 8.046465], [7.997097, 4.35603, 7.106393], [10.211951, 5.682166, 6.396805], [1.946454, 3.901113, 6.462404]]}, "relaxed_by_dft_angstrom": {"symbols": ["Mo", "Mo", "Mo", "Mo", "Mo", "Mo", "Mo", "Mo", "Mo", "Mo", "Mo", "Mo", "Mo", "Mo", "Mo", "Mo", "Mo", "Mo", "Mo", "Mo", "Mo", "Mo", "Mo", "Mo", "Mo", "Mo", "Mo", "Mo", "Mo", "Mo", "Mo", "Mo", "Mo", "Mo", "Mo", "Mo", "Mo", "Mo", "Mo", "Mo", "Mo", "Mo", "Mo", "Mo", "Mo", "Mo", "Mo", "Mo", "Mo", "Mo", "Mo", "Mo", "Mo", "Mo", "Mo", "Mo", "Mo", "Mo", "Mo", "Mo", "Mo", "Mo", "Mo", "Mo", "Mo", "Mo", "Mo", "Mo", "Mo", "Mo", "Mo", "Mo", "Mo", "Mo", "Mo", "Mo", "Mo", "Mo", "Mo", "Mo", "Mo", "Mo", "Mo", "Mo", "Mo", "Mo", "Mo", "Mo", "Mo", "Mo", "Mo", "Mo", "Mo", "Mo", "Mo", "Mo", "H"], "cell": [[8.912657, 0.0, 0.0], [4.456328, 7.718587, 0.0], [-1.931076, 0.771859, 22.430559]], "positions": [[-0.905116, 1.558335, 17.313034], [1.3232, 2.643337, 18.498459], [3.551927, 3.942485, 19.209053], [-0.904267, 1.347571, 20.154081], [1.322988, 2.646843, 21.083044], [3.550287, 3.917167, 21.987354], [1.026137, 0.567562, 0.458902], [3.260807, 1.856173, 1.363232], [5.483037, 3.139853, 2.294405], [1.031681, 0.554769, 3.221476], [3.252761, 1.860086, 3.948899], [5.620759, 3.114439, 5.156834], [1.320689, 3.047633, 16.082009], [5.775128, 8.187497, 15.376799], [3.548724, 1.772851, 14.445985], [1.320939, 3.047557, 13.512131], [5.77702, 8.207367, 12.61977], [3.549848, 1.775479, 11.706531], [1.321723, 3.063599, 10.788657], [1.322302, 0.494287, 9.870028], [3.545404, 1.779419, 8.977195], [1.307922, 3.0465, 8.064154], [1.306079, 0.499379, 7.10945], [3.549635, 1.772844, 6.39203], [1.323084, 5.417011, 17.312979], [3.552463, 6.502197, 18.498714], [5.780488, 7.802874, 19.210958], [1.324035, 5.208443, 20.154158], [3.550102, 6.504297, 21.081696], [5.779631, 7.779601, 21.987844], [3.254892, 4.434067, 0.462384], [5.490207, 5.715055, 1.355828], [7.714073, 7.004936, 2.302105], [3.271281, 4.432558, 3.218797], [5.480368, 5.712327, 3.939504], [7.862325, 6.972136, 5.174121], [3.547236, 6.907658, 16.083189], [3.547717, 4.329256, 15.375682], [5.777285, 5.633648, 14.447831], [3.549955, 6.906825, 13.512391], [3.549539, 4.348354, 12.62234], [5.777718, 5.634433, 11.704064], [3.552869, 6.920817, 10.783321], [3.55107, 4.349314, 9.869874], [5.783311, 5.645244, 8.974434], [3.558231, 6.924763, 8.047061], [3.608524, 4.385859, 7.147041], [5.788261, 5.648486, 6.377582], [3.550912, 1.559375, 17.311128], [5.780997, 2.644517, 18.500395], [8.008165, 3.943578, 19.209368], [3.552148, 1.348167, 20.152737], [5.779403, 2.6459, 21.08487], [8.005563, 3.919074, 21.985248], [5.480298, 0.573283, 0.461893], [7.715813, 1.857319, 1.366789], [9.933075, 3.142384, 2.267138], [5.491735, 0.568025, 3.246885], [7.713057, 1.85095, 3.960101], [10.025164, 3.064388, 5.020286], [5.774809, 3.047329, 16.084428], [10.230956, 8.188081, 15.376652], [8.004674, 1.774444, 14.446969], [5.777366, 3.048441, 13.513044], [10.235419, 8.207864, 12.620615], [8.005219, 1.774784, 11.707752], [5.778504, 3.064937, 10.784862], [5.778152, 0.490038, 9.872677], [7.990431, 1.775339, 8.978885], [5.786686, 3.067995, 8.048763], [5.754531, 0.506647, 7.116983], [7.981681, 1.769767, 6.402929], [5.778875, 5.417745, 17.311416], [8.008536, 6.502436, 18.499849], [10.236406, 7.80377, 19.209], [5.780041, 5.208845, 20.154289], [8.008795, 6.504843, 21.085203], [10.232929, 7.779759, 21.988066], [7.706446, 4.436599, 0.459708], [9.943303, 5.717448, 1.366174], [12.159285, 7.005584, 2.295619], [7.711785, 4.43079, 3.231687], [9.945799, 5.704821, 3.957072], [12.317683, 6.959418, 5.162719], [8.004085, 6.908094, 16.084403], [8.003358, 4.328656, 15.378026], [10.232272, 5.633789, 14.447166], [8.004916, 6.9067, 13.512124], [8.005303, 4.348481, 12.620053], [10.234778, 5.634572, 11.70798], [8.007142, 6.92431, 10.785762], [8.008695, 4.349513, 9.870846], [10.224689, 5.650426, 8.985252], [8.003156, 6.926126, 8.049336], [7.981999, 4.351312, 7.111438], [10.207864, 5.670634, 6.404575], [1.937358, 3.863803, 6.443057]]}}, {"cell": "clean Σ5(310) tilt boundary", "k_mesh": [4, 3, 2], "energy_eV": -536478.7036538422, "stress_GPa": [[3.341, 0.0, -0.0], [0.0, 1.9473, -0.0], [-0.0, -0.0, 0.4191]], "total_site_moment_bohr_magnetons": 0.0, "start_made_by": "relaxation in the learned potential PET-OMat", "start_angstrom": {"symbols": ["Mo", "Mo", "Mo", "Mo", "Mo", "Mo", "Mo", "Mo", "Mo", "Mo", "Mo", "Mo", "Mo", "Mo", "Mo", "Mo", "Mo", "Mo", "Mo", "Mo", "Mo", "Mo", "Mo", "Mo", "Mo", "Mo", "Mo", "Mo", "Mo", "Mo", "Mo", "Mo", "Mo", "Mo", "Mo", "Mo", "Mo", "Mo", "Mo", "Mo", "Mo", "Mo", "Mo", "Mo", "Mo", "Mo", "Mo", "Mo", "Mo", "Mo", "Mo", "Mo", "Mo", "Mo", "Mo", "Mo", "Mo", "Mo", "Mo", "Mo", "Mo", "Mo", "Mo", "Mo", "Mo", "Mo", "Mo", "Mo", "Mo", "Mo", "Mo", "Mo", "Mo", "Mo", "Mo", "Mo", "Mo", "Mo", "Mo", "Mo", "Mo", "Mo", "Mo", "Mo", "Mo", "Mo", "Mo", "Mo", "Mo", "Mo", "Mo", "Mo", "Mo", "Mo", "Mo", "Mo", "Mo", "Mo", "Mo", "Mo", "Mo", "Mo", "Mo", "Mo", "Mo", "Mo", "Mo", "Mo"], "cell": [[9.4533, 0.0, 0.0], [0.0, 9.964653, 0.0], [0.0, 0.0, 18.447028]], "positions": [[1.595761, 3.231498, 14.533209], [3.253524, 1.236072, 15.439747], [3.229547, 4.246029, 16.446156], [1.664673, 2.236497, 17.459469], [0.089123, 0.262707, 18.42249], [3.229547, 3.235501, 0.988775], [1.677974, 1.263132, 1.995184], [1.595761, 4.250032, 2.901722], [3.5426, 2.213315, 4.105708], [1.96705, 0.285889, 13.329222], [2.338338, 3.231498, 12.125236], [0.680576, 1.236072, 11.218698], [3.855652, 4.246029, 10.212289], [2.269427, 2.236497, 9.198976], [0.693877, 0.262707, 8.235955], [3.855652, 3.235501, 7.222642], [2.256126, 1.263132, 6.216233], [2.338338, 4.250032, 5.309695], [3.171311, 8.213825, 14.533209], [4.829074, 6.218399, 15.439747], [4.805097, 9.228356, 16.446156], [3.240223, 7.218823, 17.459469], [1.664673, 5.245033, 18.42249], [4.805097, 8.217828, 0.988775], [3.253524, 6.245458, 1.995184], [3.171311, 9.232358, 2.901722], [5.11815, 7.195641, 4.105708], [3.5426, 5.268216, 13.329222], [3.913888, 8.213825, 12.125236], [2.256126, 6.218399, 11.218698], [5.431202, 9.228356, 10.212289], [3.844977, 7.218823, 9.198976], [2.269427, 5.245033, 8.235955], [5.431202, 8.217828, 7.222642], [3.831676, 6.245458, 6.216233], [3.913888, 9.232358, 5.309695], [4.746861, 3.231498, 14.533209], [6.404624, 1.236072, 15.439747], [6.380647, 4.246029, 16.446156], [4.815773, 2.236497, 17.459469], [3.240223, 0.262707, 18.42249], [6.380647, 3.235501, 0.988775], [4.829074, 1.263132, 1.995184], [4.746861, 4.250032, 2.901722], [6.6937, 2.213315, 4.105708], [5.11815, 0.285889, 13.329222], [5.489438, 3.231498, 12.125236], [3.831676, 1.236072, 11.218698], [7.006752, 4.246029, 10.212289], [5.420527, 2.236497, 9.198976], [3.844977, 0.262707, 8.235955], [7.006752, 3.235501, 7.222642], [5.407226, 1.263132, 6.216233], [5.489438, 4.250032, 5.309695], [6.322411, 8.213825, 14.533209], [7.980174, 6.218399, 15.439747], [7.956197, 9.228356, 16.446156], [6.391323, 7.218823, 17.459469], [4.815773, 5.245033, 18.42249], [7.956197, 8.217828, 0.988775], [6.404624, 6.245458, 1.995184], [6.322411, 9.232358, 2.901722], [8.26925, 7.195641, 4.105708], [6.6937, 5.268216, 13.329222], [7.064988, 8.213825, 12.125236], [5.407226, 6.218399, 11.218698], [8.582302, 9.228356, 10.212289], [6.996077, 7.218823, 9.198976], [5.420527, 5.245033, 8.235955], [8.582302, 8.217828, 7.222642], [6.982776, 6.245458, 6.216233], [7.064988, 9.232358, 5.309695], [7.897961, 3.231498, 14.533209], [0.102424, 1.236072, 15.439747], [0.078447, 4.246029, 16.446156], [7.966873, 2.236497, 17.459469], [6.391323, 0.262707, 18.42249], [0.078447, 3.235501, 0.988775], [7.980174, 1.263132, 1.995184], [7.897961, 4.250032, 2.901722], [0.3915, 2.213315, 4.105708], [8.26925, 0.285889, 13.329222], [8.640538, 3.231498, 12.125236], [6.982776, 1.236072, 11.218698], [0.704552, 4.246029, 10.212289], [8.571627, 2.236497, 9.198976], [6.996077, 0.262707, 8.235955], [0.704552, 3.235501, 7.222642], [8.558326, 1.263132, 6.216233], [8.640538, 4.250032, 5.309695], [0.020211, 8.213825, 14.533209], [1.677974, 6.218399, 15.439747], [1.653997, 9.228356, 16.446156], [0.089123, 7.218823, 17.459469], [7.966873, 5.245033, 18.42249], [1.653997, 8.217828, 0.988775], [0.102424, 6.245458, 1.995184], [0.020211, 9.232358, 2.901722], [1.96705, 7.195641, 4.105708], [0.3915, 5.268216, 13.329222], [0.762788, 8.213825, 12.125236], [8.558326, 6.218399, 11.218698], [2.280102, 9.228356, 10.212289], [0.693877, 7.218823, 9.198976], [8.571627, 5.245033, 8.235955], [2.280102, 8.217828, 7.222642], [0.680576, 6.245458, 6.216233], [0.762788, 9.232358, 5.309695]]}, "relaxed_by_dft_angstrom": {"symbols": ["Mo", "Mo", "Mo", "Mo", "Mo", "Mo", "Mo", "Mo", "Mo", "Mo", "Mo", "Mo", "Mo", "Mo", "Mo", "Mo", "Mo", "Mo", "Mo", "Mo", "Mo", "Mo", "Mo", "Mo", "Mo", "Mo", "Mo", "Mo", "Mo", "Mo", "Mo", "Mo", "Mo", "Mo", "Mo", "Mo", "Mo", "Mo", "Mo", "Mo", "Mo", "Mo", "Mo", "Mo", "Mo", "Mo", "Mo", "Mo", "Mo", "Mo", "Mo", "Mo", "Mo", "Mo", "Mo", "Mo", "Mo", "Mo", "Mo", "Mo", "Mo", "Mo", "Mo", "Mo", "Mo", "Mo", "Mo", "Mo", "Mo", "Mo", "Mo", "Mo", "Mo", "Mo", "Mo", "Mo", "Mo", "Mo", "Mo", "Mo", "Mo", "Mo", "Mo", "Mo", "Mo", "Mo", "Mo", "Mo", "Mo", "Mo", "Mo", "Mo", "Mo", "Mo", "Mo", "Mo", "Mo", "Mo", "Mo", "Mo", "Mo", "Mo", "Mo", "Mo", "Mo", "Mo", "Mo", "Mo"], "cell": [[9.4533, 0.0, 0.0], [0.0, 9.964653, 0.0], [0.0, 0.0, 18.447028]], "positions": [[1.545399, 3.231397, 14.525687], [3.215386, 1.236383, 15.444027], [3.210681, 4.246553, 16.451432], [1.638104, 2.239576, 17.453276], [0.062554, 0.259628, 18.428683], [3.210681, 3.234977, 0.983498], [1.639836, 1.262821, 1.990903], [1.545399, 4.250133, 2.909244], [3.5426, 2.216938, 4.105708], [1.96705, 0.282266, 13.329222], [2.388701, 3.231397, 12.132758], [0.718713, 1.236383, 11.214417], [3.874518, 4.246553, 10.207012], [2.295996, 2.239576, 9.205169], [0.720446, 0.259628, 8.229762], [3.874518, 3.234977, 7.227918], [2.294263, 1.262821, 6.220513], [2.388701, 4.250133, 5.302173], [3.120949, 8.213724, 14.525687], [4.790936, 6.218709, 15.444027], [4.786231, 9.22888, 16.451432], [3.213654, 7.221902, 17.453276], [1.638104, 5.241955, 18.428683], [4.786231, 8.217304, 0.983498], [3.215386, 6.245147, 1.990903], [3.120949, 9.23246, 2.909244], [5.11815, 7.199264, 4.105708], [3.5426, 5.264593, 13.329222], [3.964251, 8.213724, 12.132758], [2.294263, 6.218709, 11.214417], [5.450068, 9.22888, 10.207012], [3.871546, 7.221902, 9.205169], [2.295996, 5.241955, 8.229762], [5.450068, 8.217304, 7.227918], [3.869813, 6.245147, 6.220513], [3.964251, 9.23246, 5.302173], [4.696499, 3.231397, 14.525687], [6.366486, 1.236383, 15.444027], [6.361781, 4.246553, 16.451432], [4.789204, 2.239576, 17.453276], [3.213654, 0.259628, 18.428683], [6.361781, 3.234977, 0.983498], [4.790936, 1.262821, 1.990903], [4.696499, 4.250133, 2.909244], [6.6937, 2.216938, 4.105708], [5.11815, 0.282266, 13.329222], [5.539801, 3.231397, 12.132758], [3.869813, 1.236383, 11.214417], [7.025618, 4.246553, 10.207012], [5.447096, 2.239576, 9.205169], [3.871546, 0.259628, 8.229762], [7.025618, 3.234977, 7.227918], [5.445363, 1.262821, 6.220513], [5.539801, 4.250133, 5.302173], [6.272049, 8.213724, 14.525687], [7.942036, 6.218709, 15.444027], [7.937331, 9.22888, 16.451432], [6.364754, 7.221902, 17.453276], [4.789204, 5.241955, 18.428683], [7.937331, 8.217304, 0.983498], [6.366486, 6.245147, 1.990903], [6.272049, 9.23246, 2.909244], [8.26925, 7.199264, 4.105708], [6.6937, 5.264593, 13.329222], [7.115351, 8.213724, 12.132758], [5.445363, 6.218709, 11.214417], [8.601168, 9.22888, 10.207012], [7.022646, 7.221902, 9.205169], [5.447096, 5.241955, 8.229762], [8.601168, 8.217304, 7.227918], [7.020913, 6.245147, 6.220513], [7.115351, 9.23246, 5.302173], [7.847599, 3.231397, 14.525687], [0.064286, 1.236383, 15.444027], [0.059581, 4.246553, 16.451432], [7.940304, 2.239576, 17.453276], [6.364754, 0.259628, 18.428683], [0.059581, 3.234977, 0.983498], [7.942036, 1.262821, 1.990903], [7.847599, 4.250133, 2.909244], [0.3915, 2.216938, 4.105708], [8.26925, 0.282266, 13.329222], [8.690901, 3.231397, 12.132758], [7.020913, 1.236383, 11.214417], [0.723418, 4.246553, 10.207012], [8.598196, 2.239576, 9.205169], [7.022646, 0.259628, 8.229762], [0.723418, 3.234977, 7.227918], [8.596463, 1.262821, 6.220513], [8.690901, 4.250133, 5.302173], [-0.030151, 8.213724, 14.525687], [1.639836, 6.218709, 15.444027], [1.635131, 9.22888, 16.451432], [0.062554, 7.221902, 17.453276], [7.940304, 5.241955, 18.428683], [1.635131, 8.217304, 0.983498], [0.064286, 6.245147, 1.990903], [-0.030151, 9.23246, 2.909244], [1.96705, 7.199264, 4.105708], [0.3915, 5.264593, 13.329222], [0.813151, 8.213724, 12.132758], [8.596463, 6.218709, 11.214417], [2.298968, 9.22888, 10.207012], [0.720446, 7.221902, 9.205169], [8.598196, 5.241955, 8.229762], [2.298968, 8.217304, 7.227918], [0.718713, 6.245147, 6.220513], [0.813151, 9.23246, 5.302173]]}}, {"cell": "Σ5(310) tilt boundary with one H", "site": "interstitial, 6 neighbours at 2.00–2.41 Å and the next at 2.89", "energy_from_the_grain_eV": -0.783, "k_mesh": [4, 3, 2], "energy_eV": -536494.8345561856, "stress_GPa": [[3.1913, -0.0, 0.1186], [-0.0, 1.8138, -0.0], [0.1186, -0.0, 0.1929]], "total_site_moment_bohr_magnetons": 0.0, "start_made_by": "relaxation in the learned potential PET-OMat", "start_angstrom": {"symbols": ["Mo", "Mo", "Mo", "Mo", "Mo", "Mo", "Mo", "Mo", "Mo", "Mo", "Mo", "Mo", "Mo", "Mo", "Mo", "Mo", "Mo", "Mo", "Mo", "Mo", "Mo", "Mo", "Mo", "Mo", "Mo", "Mo", "Mo", "Mo", "Mo", "Mo", "Mo", "Mo", "Mo", "Mo", "Mo", "Mo", "Mo", "Mo", "Mo", "Mo", "Mo", "Mo", "Mo", "Mo", "Mo", "Mo", "Mo", "Mo", "Mo", "Mo", "Mo", "Mo", "Mo", "Mo", "Mo", "Mo", "Mo", "Mo", "Mo", "Mo", "Mo", "Mo", "Mo", "Mo", "Mo", "Mo", "Mo", "Mo", "Mo", "Mo", "Mo", "Mo", "Mo", "Mo", "Mo", "Mo", "Mo", "Mo", "Mo", "Mo", "Mo", "Mo", "Mo", "Mo", "Mo", "Mo", "Mo", "Mo", "Mo", "Mo", "Mo", "Mo", "Mo", "Mo", "Mo", "Mo", "Mo", "Mo", "Mo", "Mo", "Mo", "Mo", "Mo", "Mo", "Mo", "Mo", "Mo", "Mo", "H"], "cell": [[9.4533, 0.0, 0.0], [0.0, 9.964653, 0.0], [0.0, 0.0, 18.447028]], "positions": [[1.550669, 3.231295, 14.531319], [3.220868, 1.236134, 15.448607], [3.217352, 4.246261, 16.456172], [1.646811, 2.238797, 17.458556], [0.073478, 0.259398, 18.431887], [3.218264, 3.237218, 0.986183], [1.653158, 1.262672, 1.999592], [1.55506, 4.249712, 2.914634], [3.535703, 2.204468, 4.113465], [1.968412, 0.281827, 13.334491], [2.386009, 3.231697, 12.138702], [0.715533, 1.236425, 11.221587], [3.870807, 4.246121, 10.213099], [2.28959, 2.240126, 9.213208], [0.712241, 0.259398, 8.237485], [3.865707, 3.237262, 7.234769], [2.28108, 1.265122, 6.232619], [2.375493, 4.25818, 5.313549], [3.125544, 8.213203, 14.530869], [4.795949, 6.218225, 15.448504], [4.792519, 9.228459, 16.45431], [3.220889, 7.221066, 17.458113], [1.646431, 5.242235, 18.433505], [4.795729, 8.216556, 0.982922], [3.222283, 6.245656, 1.996857], [3.140441, 9.229536, 2.913123], [5.119509, 7.199188, 4.111172], [3.544042, 5.263941, 13.334438], [3.962052, 8.21301, 12.139009], [2.291497, 6.218579, 11.221578], [5.446498, 9.228459, 10.215061], [3.866835, 7.220755, 9.212394], [2.290261, 5.242944, 8.237949], [5.443288, 8.216556, 7.23942], [3.866625, 6.244645, 6.227532], [3.942519, 9.222668, 5.324078], [4.701357, 3.231354, 14.530756], [6.372178, 1.236734, 15.446453], [6.36821, 4.246121, 16.456272], [4.797739, 2.238543, 17.458046], [3.222563, 0.258452, 18.431557], [6.373309, 3.237262, 0.987573], [4.806188, 1.266356, 1.976119], [4.705148, 4.255702, 2.912563], [6.703314, 2.204468, 4.108879], [5.119509, 0.28108, 13.334686], [5.537662, 3.231354, 12.138616], [3.86684, 1.236734, 11.222918], [7.021665, 4.246261, 10.213198], [5.44128, 2.238543, 9.211326], [3.86233, 0.259115, 8.244121], [7.020753, 3.237218, 7.236159], [5.43283, 1.266356, 6.246224], [5.533871, 4.255702, 5.309781], [6.276967, 8.21301, 14.530362], [7.947521, 6.218579, 15.447792], [7.944538, 9.228303, 16.455813], [6.372184, 7.220755, 17.456978], [4.797203, 5.240452, 18.432497], [7.947343, 8.217467, 0.987811], [6.372393, 6.244645, 1.994811], [6.2965, 9.222668, 2.898266], [8.272639, 7.198871, 4.111452], [6.694976, 5.263941, 13.334934], [7.113475, 8.213203, 12.138503], [5.443069, 6.218225, 11.220866], [8.597813, 9.227817, 10.213378], [7.01813, 7.221066, 9.211259], [5.441816, 5.240452, 8.236874], [8.593709, 8.218404, 7.232247], [7.016735, 6.245656, 6.225485], [7.098578, 9.229536, 5.309221], [7.85301, 3.231697, 14.53067], [0.070185, 1.236425, 15.447783], [0.066423, 4.246177, 16.456342], [7.949429, 2.240126, 17.456164], [6.376689, 0.259115, 18.42525], [0.070415, 3.235705, 0.988033], [7.957938, 1.265122, 1.989724], [7.863525, 4.25818, 2.908795], [0.392859, 2.221079, 4.111172], [8.270606, 0.281827, 13.334881], [8.68835, 3.231295, 12.138053], [7.01815, 1.236134, 11.220763], [0.719294, 4.246177, 10.213029], [8.592208, 2.238797, 9.210815], [7.016456, 0.258452, 8.237814], [0.715302, 3.235705, 7.23431], [8.58586, 1.262672, 6.222751], [8.683959, 4.249712, 5.30771], [-0.024986, 8.213764, 14.530924], [1.644956, 6.218149, 15.448915], [1.641204, 9.227817, 16.455992], [0.070942, 7.220154, 17.456301], [7.948758, 5.242944, 18.431423], [1.645308, 8.218404, 0.990095], [0.071126, 6.246418, 1.995864], [-0.018303, 9.233107, 2.912296], [1.966379, 7.198871, 4.110891], [0.392859, 5.264017, 13.334686], [0.810705, 8.213764, 12.138448], [8.594062, 6.218149, 11.220456], [2.294479, 9.228303, 10.213557], [0.714777, 7.220154, 9.213071], [8.592588, 5.242235, 8.235867], [2.291674, 8.217467, 7.234532], [0.714592, 6.246418, 6.226479], [0.804022, 9.233107, 5.310048], [5.119509, 1.000841, 4.111172]]}, "relaxed_by_dft_angstrom": {"symbols": ["Mo", "Mo", "Mo", "Mo", "Mo", "Mo", "Mo", "Mo", "Mo", "Mo", "Mo", "Mo", "Mo", "Mo", "Mo", "Mo", "Mo", "Mo", "Mo", "Mo", "Mo", "Mo", "Mo", "Mo", "Mo", "Mo", "Mo", "Mo", "Mo", "Mo", "Mo", "Mo", "Mo", "Mo", "Mo", "Mo", "Mo", "Mo", "Mo", "Mo", "Mo", "Mo", "Mo", "Mo", "Mo", "Mo", "Mo", "Mo", "Mo", "Mo", "Mo", "Mo", "Mo", "Mo", "Mo", "Mo", "Mo", "Mo", "Mo", "Mo", "Mo", "Mo", "Mo", "Mo", "Mo", "Mo", "Mo", "Mo", "Mo", "Mo", "Mo", "Mo", "Mo", "Mo", "Mo", "Mo", "Mo", "Mo", "Mo", "Mo", "Mo", "Mo", "Mo", "Mo", "Mo", "Mo", "Mo", "Mo", "Mo", "Mo", "Mo", "Mo", "Mo", "Mo", "Mo", "Mo", "Mo", "Mo", "Mo", "Mo", "Mo", "Mo", "Mo", "Mo", "Mo", "Mo", "Mo", "Mo", "H"], "cell": [[9.4533, 0.0, 0.0], [0.0, 9.964653, 0.0], [0.0, 0.0, 18.447028]], "positions": [[1.549132, 3.233358, 14.530544], [3.222789, 1.236311, 15.448575], [3.216145, 4.246474, 16.454619], [1.645499, 2.23913, 17.457626], [0.071315, 0.259453, 18.430663], [3.217998, 3.237106, 0.986992], [1.655603, 1.261781, 1.997235], [1.55735, 4.246004, 2.916683], [3.535846, 2.204514, 4.119144], [1.969567, 0.285742, 13.333856], [2.387435, 3.234721, 12.140682], [0.713873, 1.237134, 11.221167], [3.872322, 4.247043, 10.214736], [2.291745, 2.240421, 9.214528], [0.714403, 0.259453, 8.238708], [3.866319, 3.237658, 7.233213], [2.276961, 1.265443, 6.237529], [2.37379, 4.257398, 5.313459], [3.123712, 8.214074, 14.529424], [4.798379, 6.21959, 15.448886], [4.791207, 9.228947, 16.453292], [3.219688, 7.221155, 17.45702], [1.645564, 5.242459, 18.434102], [4.792636, 8.218027, 0.98421], [3.226312, 6.243844, 1.995589], [3.130271, 9.223115, 2.91696], [5.119509, 7.191637, 4.111172], [3.543813, 5.267926, 13.33386], [3.963027, 8.215288, 12.140626], [2.288821, 6.219871, 11.220755], [5.447811, 9.228947, 10.216079], [3.868104, 7.221017, 9.213107], [2.2911, 5.244584, 8.238778], [5.446382, 8.218027, 7.238133], [3.864729, 6.244897, 6.228452], [3.947029, 9.223653, 5.324372], [4.699714, 3.233952, 14.529295], [6.374092, 1.238648, 15.446298], [6.366696, 4.247043, 16.454635], [4.796304, 2.239561, 17.454882], [3.220103, 0.259465, 18.432247], [6.3727, 3.237658, 0.98913], [4.808888, 1.265196, 1.971477], [4.707491, 4.253251, 2.90971], [6.703173, 2.204514, 4.103199], [5.119509, 0.284047, 13.334686], [5.539304, 3.233952, 12.140076], [3.864926, 1.238648, 11.223073], [7.022873, 4.246474, 10.214753], [5.442714, 2.239561, 9.214489], [3.864208, 0.258833, 8.245968], [7.02102, 3.237106, 7.235352], [5.43013, 1.265196, 6.250866], [5.531528, 4.253251, 5.312633], [6.275992, 8.215288, 14.528745], [7.950197, 6.219871, 15.448617], [7.943606, 9.228718, 16.454147], [6.370914, 7.221017, 17.456264], [4.795877, 5.2422, 18.431722], [7.944185, 8.218594, 0.989245], [6.374289, 6.244897, 1.993892], [6.291989, 9.223653, 2.897972], [8.274641, 7.19267, 4.113119], [6.695205, 5.267926, 13.335511], [7.115306, 8.214074, 12.139947], [5.440639, 6.21959, 11.220485], [8.599269, 9.228565, 10.215067], [7.01933, 7.221155, 9.212351], [5.443142, 5.2422, 8.237649], [8.595978, 8.218899, 7.231737], [7.012706, 6.243844, 6.226754], [7.108747, 9.223115, 5.305384], [7.851583, 3.234721, 14.528689], [0.071845, 1.237134, 15.448204], [0.065009, 4.246417, 16.454537], [7.947273, 2.240421, 17.454844], [6.37481, 0.258833, 18.423403], [0.069675, 3.235958, 0.987355], [7.962057, 1.265443, 1.984814], [7.865228, 4.257398, 2.908885], [0.392859, 2.215208, 4.111172], [8.269452, 0.285742, 13.335515], [8.689886, 3.233358, 12.138827], [7.01623, 1.236311, 11.220796], [0.720709, 4.246417, 10.214834], [8.593519, 2.23913, 9.211745], [7.018915, 0.259465, 8.237124], [0.716043, 3.235958, 7.234989], [8.583415, 1.261781, 6.225108], [8.681668, 4.246004, 5.305661], [-0.026533, 8.216072, 14.52863], [1.647265, 6.218591, 15.450041], [1.639749, 9.228565, 16.454304], [0.069578, 7.221286, 17.455139], [7.947918, 5.244584, 18.430593], [1.64304, 8.218899, 0.990606], [0.074892, 6.244874, 1.992122], [-0.021745, 9.22954, 2.91495], [1.964377, 7.19267, 4.109224], [0.392859, 5.267018, 13.334686], [0.812252, 8.216072, 12.140741], [8.591753, 6.218591, 11.21933], [2.295412, 9.228718, 10.215224], [0.71614, 7.221286, 9.214232], [8.593455, 5.242459, 8.235269], [2.294833, 8.218594, 7.233098], [0.710826, 6.244874, 6.230222], [0.807463, 9.22954, 5.307394], [5.119509, 0.979912, 4.111172]]}}, {"cell": "Σ5(310) tilt boundary with one H", "site": "interstitial, with like sites only 2.28 Å apart, 5 neighbours at 1.98–2.19 Å and the next at 2.76", "energy_from_the_grain_eV": -0.745, "k_mesh": [4, 3, 2], "energy_eV": -536494.7950808031, "stress_GPa": [[3.2537, 0.0024, 0.0429], [0.0024, 1.8088, 0.0548], [0.0429, 0.0548, 0.0288]], "total_site_moment_bohr_magnetons": 0.0, "start_made_by": "relaxation in the learned potential PET-OMat", "start_angstrom": {"symbols": ["Mo", "Mo", "Mo", "Mo", "Mo", "Mo", "Mo", "Mo", "Mo", "Mo", "Mo", "Mo", "Mo", "Mo", "Mo", "Mo", "Mo", "Mo", "Mo", "Mo", "Mo", "Mo", "Mo", "Mo", "Mo", "Mo", "Mo", "Mo", "Mo", "Mo", "Mo", "Mo", "Mo", "Mo", "Mo", "Mo", "Mo", "Mo", "Mo", "Mo", "Mo", "Mo", "Mo", "Mo", "Mo", "Mo", "Mo", "Mo", "Mo", "Mo", "Mo", "Mo", "Mo", "Mo", "Mo", "Mo", "Mo", "Mo", "Mo", "Mo", "Mo", "Mo", "Mo", "Mo", "Mo", "Mo", "Mo", "Mo", "Mo", "Mo", "Mo", "Mo", "Mo", "Mo", "Mo", "Mo", "Mo", "Mo", "Mo", "Mo", "Mo", "Mo", "Mo", "Mo", "Mo", "Mo", "Mo", "Mo", "Mo", "Mo", "Mo", "Mo", "Mo", "Mo", "Mo", "Mo", "Mo", "Mo", "Mo", "Mo", "Mo", "Mo", "Mo", "Mo", "Mo", "Mo", "Mo", "Mo", "H"], "cell": [[9.4533, 0.0, 0.0], [0.0, 9.964653, 0.0], [0.0, 0.0, 18.447028]], "positions": [[1.550131, 3.236928, 14.530153], [3.219406, 1.240861, 15.447749], [3.216233, 4.252554, 16.45674], [1.646376, 2.246493, 17.454826], [0.075095, 0.264909, 18.422513], [3.217485, 3.242295, 0.988762], [1.64899, 1.270704, 1.992084], [1.550706, 4.254401, 2.913814], [3.546107, 2.218256, 4.111403], [1.968409, 0.285264, 13.335618], [2.386235, 3.233583, 12.13816], [0.715294, 1.238378, 11.221188], [3.870903, 4.246917, 10.213632], [2.290505, 2.239514, 9.211598], [0.715361, 0.259205, 8.238364], [3.866999, 3.234557, 7.234649], [2.285647, 1.262437, 6.223854], [2.380757, 4.248348, 5.308132], [3.125191, 8.218664, 14.532259], [4.793719, 6.223175, 15.449226], [4.791028, 9.233736, 16.45698], [3.220066, 7.225671, 17.458087], [1.645671, 5.250364, 18.432817], [4.789695, 8.222036, 0.987615], [3.219893, 6.250625, 1.99897], [3.131022, 9.238991, 2.91384], [5.119491, 7.203483, 4.111609], [3.5435, 5.267975, 13.335742], [3.961553, 8.215516, 12.139883], [2.290815, 6.2204, 11.220466], [5.446035, 9.229704, 10.216014], [3.864754, 7.220579, 9.214988], [2.290832, 5.241271, 8.235947], [5.440939, 8.214996, 7.242243], [3.865632, 6.244845, 6.228012], [3.953333, 9.231103, 5.314093], [4.700143, 3.236626, 14.530927], [6.370096, 1.241069, 15.446869], [6.366761, 4.253122, 16.454752], [4.795633, 2.24513, 17.456605], [3.221878, 0.265304, 18.43346], [6.364832, 3.247233, 0.981555], [4.79912, 1.267764, 1.993839], [4.703254, 4.2518, 2.915826], [6.697477, 2.2073, 4.117562], [5.118893, 0.285045, 13.335397], [5.537173, 3.233763, 12.139174], [3.865841, 1.238742, 11.222317], [7.022331, 4.246634, 10.214158], [5.441585, 2.24016, 9.213847], [3.864044, 0.26026, 8.239205], [7.017737, 3.23439, 7.235007], [5.433256, 1.264257, 6.234916], [5.526271, 4.257937, 5.313807], [6.275419, 8.218238, 14.531507], [7.945014, 6.223527, 15.448058], [7.942557, 9.234687, 16.454238], [6.369781, 7.227151, 17.458491], [4.795251, 5.248099, 18.434381], [7.944421, 8.222029, 0.980759], [6.371976, 6.25329, 1.998761], [6.296064, 9.237709, 2.919541], [8.273233, 7.189384, 4.115629], [6.694332, 5.268442, 13.335103], [7.113069, 8.214707, 12.140156], [5.441318, 6.220677, 11.222288], [8.597958, 9.22977, 10.216502], [7.018028, 7.22052, 9.215679], [5.44228, 5.241703, 8.239048], [8.596641, 8.213011, 7.244968], [7.018232, 6.241105, 6.232183], [7.095176, 9.216677, 5.340159], [7.850937, 3.237283, 14.527633], [0.068614, 1.241576, 15.444755], [0.06515, 4.25346, 16.453961], [7.947478, 2.248263, 17.448388], [6.370736, 0.26363, 18.429055], [0.070906, 3.247523, 0.980546], [7.956569, 1.286762, 1.945902], [7.853339, 4.252522, 2.912488], [0.396109, 2.21518, 4.110745], [8.270356, 0.284328, 13.335578], [8.689135, 3.233158, 12.137789], [7.017113, 1.239083, 11.224028], [0.720181, 4.246764, 10.213389], [8.592648, 2.238974, 9.211141], [7.015393, 0.259915, 8.245719], [0.71795, 3.235146, 7.235228], [8.590713, 1.262694, 6.23931], [8.682978, 4.24756, 5.307511], [-0.025849, 8.218103, 14.530662], [1.643134, 6.22354, 15.448015], [1.641575, 9.233557, 16.456906], [0.069313, 7.227063, 17.45708], [7.946262, 5.248362, 18.431958], [1.640609, 8.224623, 0.992215], [0.068077, 6.251669, 1.996813], [-0.017583, 9.236851, 2.909805], [1.969411, 7.20273, 4.111022], [0.39251, 5.26778, 13.335579], [0.81125, 8.215136, 12.139454], [8.593246, 6.22026, 11.221371], [2.295335, 9.229633, 10.214326], [0.716417, 7.220844, 9.213354], [8.593854, 5.239174, 8.237445], [2.291747, 8.216281, 7.235424], [0.715126, 6.243597, 6.225677], [0.795378, 9.233652, 5.309845], [7.740553, 0.485432, 3.766144]]}, "relaxed_by_dft_angstrom": {"symbols": ["Mo", "Mo", "Mo", "Mo", "Mo", "Mo", "Mo", "Mo", "Mo", "Mo", "Mo", "Mo", "Mo", "Mo", "Mo", "Mo", "Mo", "Mo", "Mo", "Mo", "Mo", "Mo", "Mo", "Mo", "Mo", "Mo", "Mo", "Mo", "Mo", "Mo", "Mo", "Mo", "Mo", "Mo", "Mo", "Mo", "Mo", "Mo", "Mo", "Mo", "Mo", "Mo", "Mo", "Mo", "Mo", "Mo", "Mo", "Mo", "Mo", "Mo", "Mo", "Mo", "Mo", "Mo", "Mo", "Mo", "Mo", "Mo", "Mo", "Mo", "Mo", "Mo", "Mo", "Mo", "Mo", "Mo", "Mo", "Mo", "Mo", "Mo", "Mo", "Mo", "Mo", "Mo", "Mo", "Mo", "Mo", "Mo", "Mo", "Mo", "Mo", "Mo", "Mo", "Mo", "Mo", "Mo", "Mo", "Mo", "Mo", "Mo", "Mo", "Mo", "Mo", "Mo", "Mo", "Mo", "Mo", "Mo", "Mo", "Mo", "Mo", "Mo", "Mo", "Mo", "Mo", "Mo", "Mo", "Mo", "H"], "cell": [[9.4533, 0.0, 0.0], [0.0, 9.964653, 0.0], [0.0, 0.0, 18.447028]], "positions": [[1.544337, 3.240382, 14.527542], [3.217424, 1.243153, 15.448456], [3.209761, 4.253144, 16.45445], [1.638513, 2.24656, 17.453075], [0.067548, 0.265825, 18.422936], [3.209896, 3.242435, 0.987179], [1.646265, 1.269126, 1.988293], [1.546477, 4.251141, 2.918274], [3.547398, 2.210829, 4.110999], [1.966729, 0.289297, 13.335297], [2.391172, 3.236916, 12.140979], [0.716463, 1.238048, 11.222351], [3.875636, 4.247413, 10.215555], [2.29642, 2.240602, 9.21524], [0.724283, 0.260428, 8.240366], [3.873221, 3.235218, 7.235568], [2.290125, 1.261217, 6.229542], [2.385899, 4.244477, 5.308229], [3.12072, 8.221405, 14.531113], [4.792471, 6.224945, 15.450367], [4.784754, 9.234871, 16.453502], [3.213629, 7.227383, 17.457729], [1.640023, 5.250901, 18.433164], [4.782164, 8.221762, 0.988602], [3.219297, 6.248517, 1.995839], [3.122614, 9.233276, 2.917005], [5.119538, 7.202197, 4.11113], [3.541522, 5.272882, 13.335839], [3.967348, 8.218546, 12.143586], [2.291979, 6.220621, 11.219056], [5.451339, 9.230141, 10.219136], [3.872004, 7.221488, 9.216085], [2.296943, 5.242265, 8.235809], [5.450843, 8.21569, 7.241093], [3.866773, 6.244009, 6.231832], [3.960493, 9.231583, 5.31314], [4.694535, 3.239551, 14.528257], [6.368494, 1.243108, 15.447502], [6.360054, 4.253598, 16.452731], [4.788672, 2.246171, 17.453188], [3.213906, 0.26538, 18.432555], [6.358688, 3.248296, 0.983244], [4.793851, 1.268409, 1.986859], [4.697205, 4.24553, 2.918598], [6.706624, 2.201859, 4.131017], [5.118361, 0.290594, 13.334048], [5.541418, 3.237352, 12.141623], [3.866951, 1.239303, 11.22244], [7.027171, 4.2477, 10.215908], [5.447126, 2.241139, 9.21689], [3.87199, 0.259339, 8.241565], [7.0228, 3.235496, 7.235771], [5.437735, 1.266198, 6.239997], [5.528614, 4.2554, 5.309528], [6.269739, 8.220418, 14.529104], [7.943671, 6.225609, 15.448098], [7.936678, 9.235039, 16.451814], [6.363795, 7.227567, 17.45729], [4.788972, 5.248112, 18.434646], [7.936228, 8.221047, 0.980136], [6.370025, 6.252507, 1.996872], [6.284315, 9.235204, 2.925467], [8.273581, 7.174841, 4.114856], [6.692141, 5.272867, 13.334255], [7.1188, 8.217075, 12.143742], [5.441724, 6.221607, 11.221904], [8.603654, 9.230037, 10.21978], [7.023662, 7.220991, 9.21706], [5.447148, 5.243485, 8.239517], [8.60629, 8.215172, 7.244188], [7.021, 6.240476, 6.233423], [7.101376, 9.217106, 5.348698], [7.845018, 3.240029, 14.524778], [0.06744, 1.244268, 15.445651], [0.0584, 4.253744, 16.452193], [7.940953, 2.250229, 17.443127], [6.362186, 0.265717, 18.4288], [0.064769, 3.248906, 0.982454], [7.952783, 1.290761, 1.932821], [7.845845, 4.250114, 2.913208], [0.389885, 2.216523, 4.105612], [8.269349, 0.28899, 13.33537], [8.694086, 3.236303, 12.140536], [7.018303, 1.240006, 11.224192], [0.725123, 4.247072, 10.216238], [8.598346, 2.240511, 9.216027], [7.022486, 0.260046, 8.248892], [0.725055, 3.237804, 7.237837], [8.595783, 1.262768, 6.252414], [8.684749, 4.244659, 5.310321], [-0.030951, 8.221493, 14.529143], [1.64219, 6.2257, 15.449088], [1.635015, 9.233569, 16.454389], [0.063088, 7.22725, 17.456222], [7.94006, 5.249208, 18.431976], [1.633098, 8.224401, 0.991808], [0.068284, 6.252568, 1.995258], [-0.027372, 9.23323, 2.913463], [1.973028, 7.196491, 4.114806], [0.390539, 5.272458, 13.335827], [0.816474, 8.216669, 12.142367], [8.594324, 6.220653, 11.220662], [2.301227, 9.22994, 10.216525], [0.722269, 7.22083, 9.215366], [8.599696, 5.240394, 8.238043], [2.299296, 8.217306, 7.236102], [0.717072, 6.24276, 6.227831], [0.808397, 9.22832, 5.307514], [7.762247, 0.444143, 3.707169]]}}, {"cell": "Σ5(310) tilt boundary with one H", "site": "interstitial, with like sites only 2.48 Å apart, 4 neighbours at 1.84–1.92 Å and the next at 2.94", "energy_from_the_grain_eV": -0.506, "k_mesh": [4, 3, 2], "energy_eV": -536494.5536228631, "stress_GPa": [[3.0386, 0.0027, 0.0133], [0.0027, 1.4982, 0.0465], [0.0133, 0.0465, -0.1424]], "total_site_moment_bohr_magnetons": 0.0, "start_made_by": "relaxation in the learned potential PET-OMat", "start_angstrom": {"symbols": ["Mo", "Mo", "Mo", "Mo", "Mo", "Mo", "Mo", "Mo", "Mo", "Mo", "Mo", "Mo", "Mo", "Mo", "Mo", "Mo", "Mo", "Mo", "Mo", "Mo", "Mo", "Mo", "Mo", "Mo", "Mo", "Mo", "Mo", "Mo", "Mo", "Mo", "Mo", "Mo", "Mo", "Mo", "Mo", "Mo", "Mo", "Mo", "Mo", "Mo", "Mo", "Mo", "Mo", "Mo", "Mo", "Mo", "Mo", "Mo", "Mo", "Mo", "Mo", "Mo", "Mo", "Mo", "Mo", "Mo", "Mo", "Mo", "Mo", "Mo", "Mo", "Mo", "Mo", "Mo", "Mo", "Mo", "Mo", "Mo", "Mo", "Mo", "Mo", "Mo", "Mo", "Mo", "Mo", "Mo", "Mo", "Mo", "Mo", "Mo", "Mo", "Mo", "Mo", "Mo", "Mo", "Mo", "Mo", "Mo", "Mo", "Mo", "Mo", "Mo", "Mo", "Mo", "Mo", "Mo", "Mo", "Mo", "Mo", "Mo", "Mo", "Mo", "Mo", "Mo", "Mo", "Mo", "Mo", "Mo", "H"], "cell": [[9.4533, 0.0, 0.0], [0.0, 9.964653, 0.0], [0.0, 0.0, 18.447028]], "positions": [[1.548744, 3.237217, 14.532791], [3.218589, 1.242559, 15.448426], [3.215028, 4.254392, 16.45512], [1.642295, 2.247743, 17.456156], [0.066395, 0.269452, 18.431224], [3.218888, 3.24304, 0.98131], [1.645206, 1.277768, 1.984828], [1.567492, 4.27883, 2.897242], [3.541647, 2.221683, 4.109998], [1.96861, 0.285788, 13.338114], [2.388993, 3.232062, 12.143817], [0.717036, 1.237005, 11.223938], [3.873846, 4.245943, 10.219499], [2.295031, 2.238497, 9.222396], [0.716503, 0.252519, 8.246921], [3.875337, 3.237883, 7.242913], [2.335128, 1.26097, 6.260429], [2.380104, 4.241067, 5.311492], [3.12429, 8.220801, 14.532105], [4.794074, 6.225709, 15.448339], [4.79049, 9.23638, 16.459431], [3.218161, 7.231104, 17.453468], [1.642156, 5.251762, 18.424561], [4.791624, 8.226701, 0.990068], [3.226478, 6.256021, 1.979053], [3.124984, 9.233352, 2.913011], [5.118586, 7.201254, 4.111992], [3.544262, 5.268306, 13.338245], [3.964047, 8.214452, 12.141709], [2.292651, 6.219258, 11.224701], [5.450624, 9.226555, 10.221825], [3.871881, 7.218728, 9.21671], [2.294878, 5.237063, 8.24309], [5.448614, 8.217798, 7.237256], [3.866995, 6.23792, 6.227583], [3.964027, 9.22966, 5.3102], [4.700217, 3.237544, 14.532683], [6.368894, 1.242257, 15.449932], [6.365812, 4.253841, 16.457291], [4.794287, 2.246323, 17.457293], [3.219174, 0.266459, 18.432079], [6.366927, 3.243949, 0.988798], [4.794732, 1.270242, 1.9967], [4.699911, 4.259043, 2.912496], [6.683056, 2.221785, 4.115564], [5.119459, 0.286184, 13.339993], [5.539676, 3.232028, 12.142435], [3.867852, 1.236782, 11.225542], [7.025109, 4.246299, 10.219163], [5.446084, 2.238265, 9.218715], [3.873654, 0.256217, 8.245903], [7.017932, 3.235122, 7.241541], [5.445771, 1.26371, 6.231953], [5.532308, 4.249165, 5.31056], [6.275315, 8.22068, 14.533045], [7.944271, 6.225893, 15.448214], [7.94067, 9.236909, 16.45814], [6.368705, 7.230349, 17.457352], [4.794147, 5.250225, 18.430041], [7.940651, 8.228635, 0.989107], [6.369794, 6.255879, 1.993035], [6.277717, 9.240058, 2.919158], [8.264331, 7.191811, 4.107314], [6.695115, 5.267967, 13.337901], [7.114906, 8.215108, 12.141738], [5.443686, 6.219154, 11.225937], [8.600935, 9.227591, 10.217718], [7.020465, 7.220179, 9.216637], [5.444569, 5.243538, 8.242685], [8.596358, 8.207944, 7.241917], [7.0183, 6.242918, 6.230106], [7.115919, 9.231226, 5.315367], [7.850433, 3.237204, 14.533664], [0.066576, 1.242854, 15.448803], [0.062924, 4.256291, 16.452195], [7.944328, 2.247427, 17.458766], [6.369172, 0.268255, 18.435592], [0.062883, 3.251729, 0.973596], [7.946711, 1.271624, 1.994275], [7.848345, 4.266453, 2.912887], [0.357009, 2.298881, 4.009376], [8.270733, 0.285851, 13.338209], [8.691076, 3.232089, 12.143675], [7.020035, 1.237301, 11.225083], [0.722891, 4.243907, 10.218788], [8.596489, 2.239071, 9.220475], [7.017659, 0.257363, 8.244529], [0.719719, 3.238469, 7.248158], [8.566001, 1.273108, 6.252184], [8.674982, 4.257397, 5.31738], [-0.027069, 8.2207, 14.5325], [1.642697, 6.226122, 15.446007], [1.639109, 9.237022, 16.456886], [0.066118, 7.231103, 17.455694], [7.943504, 5.250936, 18.431161], [1.639331, 8.227776, 0.986562], [0.066574, 6.256729, 1.987643], [-0.019021, 9.230746, 2.908747], [1.976027, 7.171857, 4.105467], [0.393083, 5.268011, 13.336571], [0.81321, 8.214261, 12.142644], [8.594305, 6.219793, 11.225395], [2.299083, 9.227375, 10.217789], [0.719391, 7.216741, 9.218374], [8.594692, 5.239453, 8.244937], [2.300773, 8.205718, 7.241721], [0.718318, 6.228714, 6.239096], [0.815584, 9.13381, 5.30566], [0.715122, 1.019593, 5.265754]]}, "relaxed_by_dft_angstrom": {"symbols": ["Mo", "Mo", "Mo", "Mo", "Mo", "Mo", "Mo", "Mo", "Mo", "Mo", "Mo", "Mo", "Mo", "Mo", "Mo", "Mo", "Mo", "Mo", "Mo", "Mo", "Mo", "Mo", "Mo", "Mo", "Mo", "Mo", "Mo", "Mo", "Mo", "Mo", "Mo", "Mo", "Mo", "Mo", "Mo", "Mo", "Mo", "Mo", "Mo", "Mo", "Mo", "Mo", "Mo", "Mo", "Mo", "Mo", "Mo", "Mo", "Mo", "Mo", "Mo", "Mo", "Mo", "Mo", "Mo", "Mo", "Mo", "Mo", "Mo", "Mo", "Mo", "Mo", "Mo", "Mo", "Mo", "Mo", "Mo", "Mo", "Mo", "Mo", "Mo", "Mo", "Mo", "Mo", "Mo", "Mo", "Mo", "Mo", "Mo", "Mo", "Mo", "Mo", "Mo", "Mo", "Mo", "Mo", "Mo", "Mo", "Mo", "Mo", "Mo", "Mo", "Mo", "Mo", "Mo", "Mo", "Mo", "Mo", "Mo", "Mo", "Mo", "Mo", "Mo", "Mo", "Mo", "Mo", "Mo", "Mo", "H"], "cell": [[9.4533, 0.0, 0.0], [0.0, 9.964653, 0.0], [0.0, 0.0, 18.447028]], "positions": [[1.545885, 3.238808, 14.530837], [3.219797, 1.243834, 15.447653], [3.211673, 4.253638, 16.453437], [1.638143, 2.246706, 17.454528], [0.061715, 0.268737, 18.428332], [3.215151, 3.240752, 0.983425], [1.646646, 1.274003, 1.979043], [1.560823, 4.271902, 2.903904], [3.539958, 2.21973, 4.101585], [1.967409, 0.288516, 13.337814], [2.392702, 3.234429, 12.146257], [0.717065, 1.236788, 11.223395], [3.877326, 4.247399, 10.222704], [2.299319, 2.240942, 9.224601], [0.718302, 0.2518, 8.249447], [3.883611, 3.24442, 7.24543], [2.333421, 1.267535, 6.267609], [2.387419, 4.237618, 5.316142], [3.121792, 8.222266, 14.529048], [4.79492, 6.226516, 15.450594], [4.786266, 9.235796, 16.45689], [3.215168, 7.22981, 17.451345], [1.6388, 5.249811, 18.426461], [4.786955, 8.224637, 0.98854], [3.226899, 6.252455, 1.976933], [3.119905, 9.228732, 2.913061], [5.118359, 7.199597, 4.11393], [3.543327, 5.272664, 13.337528], [3.967229, 8.215741, 12.142737], [2.292547, 6.218876, 11.223115], [5.454168, 9.226843, 10.221312], [3.875237, 7.220086, 9.217411], [2.298933, 5.240639, 8.243403], [5.451252, 8.219956, 7.236528], [3.865758, 6.242283, 6.229948], [3.963952, 9.231939, 5.305199], [4.695535, 3.240088, 14.5307], [6.370214, 1.243774, 15.44885], [6.362343, 4.253561, 16.454849], [4.789973, 2.245834, 17.455719], [3.214783, 0.265268, 18.429846], [6.362785, 3.242997, 0.988389], [4.795118, 1.26814, 1.99438], [4.699253, 4.254019, 2.916496], [6.681792, 2.212161, 4.114141], [5.11743, 0.289383, 13.339552], [5.54345, 3.234609, 12.144325], [3.868568, 1.236363, 11.22665], [7.028273, 4.246825, 10.220445], [5.450099, 2.239704, 9.221105], [3.877508, 0.258201, 8.248517], [7.025107, 3.237906, 7.242279], [5.441274, 1.266321, 6.233282], [5.539504, 4.250744, 5.307885], [6.272718, 8.222233, 14.529788], [7.945288, 6.226045, 15.448532], [7.936264, 9.235237, 16.454083], [6.365444, 7.229031, 17.455911], [4.790733, 5.249592, 18.431742], [7.935614, 8.225783, 0.986791], [6.369768, 6.250913, 1.992053], [6.275536, 9.2384, 2.919842], [8.261338, 7.187991, 4.105896], [6.695483, 5.270097, 13.335985], [7.117636, 8.216367, 12.142597], [5.444367, 6.219184, 11.225021], [8.603685, 9.228431, 10.219698], [7.023611, 7.220178, 9.216895], [5.447961, 5.245794, 8.241028], [8.60157, 8.2144, 7.239018], [7.017397, 6.244542, 6.232557], [7.11605, 9.228659, 5.313796], [7.846635, 3.238212, 14.531866], [0.067879, 1.243319, 15.448101], [0.059367, 4.25461, 16.449792], [7.939855, 2.245907, 17.454821], [6.364139, 0.266316, 18.433164], [0.060201, 3.249022, 0.97339], [7.947285, 1.267967, 1.98781], [7.848513, 4.261543, 2.914319], [0.339587, 2.277646, 4.001546], [8.269976, 0.288086, 13.337575], [8.695422, 3.23524, 12.146655], [7.019586, 1.23724, 11.226611], [0.725674, 4.244662, 10.21998], [8.600792, 2.240823, 9.224767], [7.020588, 0.259065, 8.24834], [0.727419, 3.243338, 7.248766], [8.560721, 1.274277, 6.261549], [8.680008, 4.255255, 5.317459], [-0.029593, 8.220667, 14.529637], [1.644284, 6.226801, 15.447161], [1.635237, 9.235698, 16.453654], [0.062588, 7.22961, 17.454263], [7.940228, 5.248829, 18.431491], [1.634634, 8.224987, 0.986811], [0.066995, 6.250983, 1.985958], [-0.030534, 9.224718, 2.903563], [1.974307, 7.165322, 4.104302], [0.393186, 5.271294, 13.335762], [0.816608, 8.215708, 12.145322], [8.594971, 6.219638, 11.224341], [2.302442, 9.228695, 10.219516], [0.722405, 7.219264, 9.21897], [8.598548, 5.241864, 8.24463], [2.30304, 8.21071, 7.240394], [0.71627, 6.232333, 6.24022], [0.817831, 9.13659, 5.298718], [0.750803, 1.03904, 5.300266]]}}, {"cell": "clean Σ5(210) tilt boundary", "k_mesh": [4, 5, 2], "energy_eV": -417259.3642981963, "stress_GPa": [[2.1112, -0.0, -0.0], [-0.0, 2.8849, 0.6803], [-0.0, 0.6803, 0.0646]], "total_site_moment_bohr_magnetons": 0.0, "start_made_by": "relaxation in the learned potential PET-OMat", "start_angstrom": {"symbols": ["Mo", "Mo", "Mo", "Mo", "Mo", "Mo", "Mo", "Mo", "Mo", "Mo", "Mo", "Mo", "Mo", "Mo", "Mo", "Mo", "Mo", "Mo", "Mo", "Mo", "Mo", "Mo", "Mo", "Mo", "Mo", "Mo", "Mo", "Mo", "Mo", "Mo", "Mo", "Mo", "Mo", "Mo", "Mo", "Mo", "Mo", "Mo", "Mo", "Mo", "Mo", "Mo", "Mo", "Mo", "Mo", "Mo", "Mo", "Mo", "Mo", "Mo", "Mo", "Mo", "Mo", "Mo", "Mo", "Mo", "Mo", "Mo", "Mo", "Mo", "Mo", "Mo", "Mo", "Mo", "Mo", "Mo", "Mo", "Mo", "Mo", "Mo", "Mo", "Mo", "Mo", "Mo", "Mo", "Mo", "Mo", "Mo", "Mo", "Mo", "Mo", "Mo", "Mo", "Mo"], "cell": [[9.4533, 0.0, 0.0], [0.0, 7.046074, -0.0], [0.0, -3.053299, 20.233088]], "positions": [[2.997783, 3.640136, 15.778866], [1.420515, 1.489416, 16.31053], [2.972782, -0.55738, 17.06934], [1.408091, 4.330616, 17.81642], [2.986838, 2.212335, 18.487894], [1.411616, 0.116367, 19.184777], [2.984653, -1.9943, 19.892651], [1.409103, 5.977842, 0.371061], [2.987166, 3.867176, 1.078935], [1.411288, 1.771207, 1.775817], [2.983641, -0.347074, 2.447291], [1.397232, 4.540922, 3.194372], [2.996065, 2.494126, 3.953182], [1.422233, 0.343406, 4.484846], [1.345103, -1.209489, 15.034734], [1.476311, 3.193314, 13.77445], [9.368434, 0.974636, 13.608447], [1.586668, -1.137845, 12.573951], [9.403434, 3.758377, 11.776877], [1.529087, 1.619054, 11.233586], [9.423526, -0.430827, 10.546249], [1.545776, 4.414369, 9.717463], [9.406837, 2.364488, 9.030125], [1.525684, 0.225165, 8.486834], [0.011118, 5.121387, 7.689761], [1.490684, 3.008906, 6.655264], [9.354061, 0.790228, 6.489261], [2.920653, 5.193031, 5.228978], [6.148883, 3.640136, 15.778866], [4.571615, 1.489416, 16.31053], [6.123882, -0.55738, 17.06934], [4.559191, 4.330616, 17.81642], [6.137938, 2.212335, 18.487894], [4.562716, 0.116367, 19.184777], [6.135753, -1.9943, 19.892651], [4.560203, 5.977842, 0.371061], [6.138266, 3.867176, 1.078935], [4.562388, 1.771207, 1.775817], [6.134741, -0.347074, 2.447291], [4.548332, 4.540922, 3.194372], [6.147165, 2.494126, 3.953182], [4.573333, 0.343406, 4.484846], [4.496203, -1.209489, 15.034734], [4.627411, 3.193314, 13.77445], [3.066234, 0.974636, 13.608447], [4.737768, -1.137845, 12.573951], [3.101234, 3.758377, 11.776877], [4.680187, 1.619054, 11.233586], [3.121326, -0.430827, 10.546249], [4.696876, 4.414369, 9.717463], [3.104637, 2.364488, 9.030125], [4.676784, 0.225165, 8.486834], [3.162218, 5.121387, 7.689761], [4.641784, 3.008906, 6.655264], [3.051861, 0.790228, 6.489261], [6.071753, 5.193031, 5.228978], [9.299983, 3.640136, 15.778866], [7.722715, 1.489416, 16.31053], [9.274982, -0.55738, 17.06934], [7.710291, 4.330616, 17.81642], [9.289038, 2.212335, 18.487894], [7.713816, 0.116367, 19.184777], [9.286853, -1.9943, 19.892651], [7.711303, 5.977842, 0.371061], [9.289366, 3.867176, 1.078935], [7.713488, 1.771207, 1.775817], [9.285841, -0.347074, 2.447291], [7.699432, 4.540922, 3.194372], [9.298265, 2.494126, 3.953182], [7.724433, 0.343406, 4.484846], [7.647303, -1.209489, 15.034734], [7.778511, 3.193314, 13.77445], [6.217334, 0.974636, 13.608447], [7.888868, -1.137845, 12.573951], [6.252334, 3.758377, 11.776877], [7.831287, 1.619054, 11.233586], [6.272426, -0.430827, 10.546249], [7.847976, 4.414369, 9.717463], [6.255737, 2.364488, 9.030125], [7.827884, 0.225165, 8.486834], [6.313318, 5.121387, 7.689761], [7.792884, 3.008906, 6.655264], [6.202961, 0.790228, 6.489261], [9.222853, 5.193031, 5.228978]]}, "relaxed_by_dft_angstrom": {"symbols": ["Mo", "Mo", "Mo", "Mo", "Mo", "Mo", "Mo", "Mo", "Mo", "Mo", "Mo", "Mo", "Mo", "Mo", "Mo", "Mo", "Mo", "Mo", "Mo", "Mo", "Mo", "Mo", "Mo", "Mo", "Mo", "Mo", "Mo", "Mo", "Mo", "Mo", "Mo", "Mo", "Mo", "Mo", "Mo", "Mo", "Mo", "Mo", "Mo", "Mo", "Mo", "Mo", "Mo", "Mo", "Mo", "Mo", "Mo", "Mo", "Mo", "Mo", "Mo", "Mo", "Mo", "Mo", "Mo", "Mo", "Mo", "Mo", "Mo", "Mo", "Mo", "Mo", "Mo", "Mo", "Mo", "Mo", "Mo", "Mo", "Mo", "Mo", "Mo", "Mo", "Mo", "Mo", "Mo", "Mo", "Mo", "Mo", "Mo", "Mo", "Mo", "Mo", "Mo", "Mo"], "cell": [[9.4533, 0.0, 0.0], [0.0, 7.046074, 0.0], [0.0, -3.053299, 20.233088]], "positions": [[2.954539, 3.603822, 15.80185], [1.395892, 1.450351, 16.31299], [2.915157, -0.58458, 17.067866], [1.364966, 4.325785, 17.814678], [2.950247, 2.198098, 18.488725], [1.375812, 0.106427, 19.184645], [2.944017, -1.994581, 19.902513], [1.368467, 5.978123, 0.361198], [2.951362, 3.877115, 1.079066], [1.374697, 1.785444, 1.774987], [2.940516, -0.342243, 2.449033], [1.339607, 4.568123, 3.195846], [2.971442, 2.533191, 3.950722], [1.378989, 0.37972, 4.461862], [1.226199, -1.214053, 15.004457], [1.498674, 3.257589, 13.785637], [9.393061, 1.011698, 13.588055], [1.709827, -1.13447, 12.574357], [9.481789, 3.753177, 11.771745], [1.596245, 1.622353, 11.228971], [9.508416, -0.436899, 10.548384], [1.630666, 4.420441, 9.715327], [9.473995, 2.361189, 9.034741], [1.604039, 0.230365, 8.491966], [0.134277, 5.118012, 7.689355], [1.515311, 2.971844, 6.675657], [9.376424, 0.725953, 6.478075], [2.801749, 5.197595, 5.259254], [6.105639, 3.603822, 15.80185], [4.546992, 1.450351, 16.31299], [6.066257, -0.58458, 17.067866], [4.516066, 4.325785, 17.814678], [6.101347, 2.198098, 18.488725], [4.526912, 0.106427, 19.184645], [6.095117, -1.994581, 19.902513], [4.519567, 5.978123, 0.361198], [6.102462, 3.877115, 1.079066], [4.525797, 1.785444, 1.774987], [6.091616, -0.342243, 2.449033], [4.490707, 4.568123, 3.195846], [6.122542, 2.533191, 3.950722], [4.530089, 0.37972, 4.461862], [4.377299, -1.214053, 15.004457], [4.649774, 3.257589, 13.785637], [3.090861, 1.011698, 13.588055], [4.860927, -1.13447, 12.574357], [3.179589, 3.753177, 11.771745], [4.747345, 1.622353, 11.228971], [3.206216, -0.436899, 10.548384], [4.781766, 4.420441, 9.715327], [3.171795, 2.361189, 9.034741], [4.755139, 0.230365, 8.491966], [3.285377, 5.118012, 7.689355], [4.666411, 2.971844, 6.675657], [3.074224, 0.725953, 6.478075], [5.952849, 5.197595, 5.259254], [9.256739, 3.603822, 15.80185], [7.698092, 1.450351, 16.31299], [9.217357, -0.58458, 17.067866], [7.667166, 4.325785, 17.814678], [9.252447, 2.198098, 18.488725], [7.678012, 0.106427, 19.184645], [9.246217, -1.994581, 19.902513], [7.670667, 5.978123, 0.361198], [9.253562, 3.877115, 1.079066], [7.676897, 1.785444, 1.774987], [9.242716, -0.342243, 2.449033], [7.641807, 4.568123, 3.195846], [9.273642, 2.533191, 3.950722], [7.681189, 0.37972, 4.461862], [7.528399, -1.214053, 15.004457], [7.800874, 3.257589, 13.785637], [6.241961, 1.011698, 13.588055], [8.012027, -1.13447, 12.574357], [6.330689, 3.753177, 11.771745], [7.898445, 1.622353, 11.228971], [6.357316, -0.436899, 10.548384], [7.932866, 4.420441, 9.715327], [6.322895, 2.361189, 9.034741], [7.906239, 0.230365, 8.491966], [6.436477, 5.118012, 7.689355], [7.817511, 2.971844, 6.675657], [6.225324, 0.725953, 6.478075], [9.103949, 5.197595, 5.259254]]}}, {"cell": "Σ5(210) tilt boundary with one H", "site": "interstitial, 4 neighbours at 1.95–2.03 Å and the next at 2.70", "energy_from_the_grain_eV": -0.94, "k_mesh": [4, 5, 2], "energy_eV": -417275.64347478654, "stress_GPa": [[1.9728, -0.02, -0.0504], [-0.02, 2.2856, 0.3971], [-0.0504, 0.3971, -0.7665]], "total_site_moment_bohr_magnetons": 0.0, "start_made_by": "relaxation in the learned potential PET-OMat", "start_angstrom": {"symbols": ["Mo", "Mo", "Mo", "Mo", "Mo", "Mo", "Mo", "Mo", "Mo", "Mo", "Mo", "Mo", "Mo", "Mo", "Mo", "Mo", "Mo", "Mo", "Mo", "Mo", "Mo", "Mo", "Mo", "Mo", "Mo", "Mo", "Mo", "Mo", "Mo", "Mo", "Mo", "Mo", "Mo", "Mo", "Mo", "Mo", "Mo", "Mo", "Mo", "Mo", "Mo", "Mo", "Mo", "Mo", "Mo", "Mo", "Mo", "Mo", "Mo", "Mo", "Mo", "Mo", "Mo", "Mo", "Mo", "Mo", "Mo", "Mo", "Mo", "Mo", "Mo", "Mo", "Mo", "Mo", "Mo", "Mo", "Mo", "Mo", "Mo", "Mo", "Mo", "Mo", "Mo", "Mo", "Mo", "Mo", "Mo", "Mo", "Mo", "Mo", "Mo", "Mo", "Mo", "Mo", "H"], "cell": [[9.4533, 0.0, 0.0], [0.0, 7.046074, 0.0], [0.0, -3.053299, 20.233088]], "positions": [[2.971212, 3.628822, 15.806021], [1.410788, 1.485342, 16.368552], [2.943445, -0.575955, 17.10637], [1.384882, 4.347567, 17.83257], [2.970128, 2.220882, 18.506234], [1.394663, 0.125838, 19.207249], [2.963748, -1.975947, 19.916445], [1.387387, 5.996346, 0.37102], [2.970512, 3.894655, 1.089273], [1.392299, 1.800772, 1.78447], [2.959496, -0.325252, 2.455857], [1.36103, 4.581416, 3.200998], [2.98538, 2.546889, 3.95539], [1.391404, 0.393872, 4.465261], [1.278944, -1.20303, 15.030475], [1.4965, 3.287898, 13.779449], [9.340209, 0.998476, 13.46466], [1.654581, -1.154848, 12.544528], [9.456836, 3.756668, 11.77001], [1.569794, 1.625081, 11.209331], [9.474263, -0.438911, 10.524935], [1.598388, 4.422534, 9.712622], [9.448054, 2.365769, 9.026263], [1.580077, 0.232446, 8.480739], [0.090421, 5.122235, 7.6831], [1.502105, 2.986038, 6.663295], [9.36952, 0.741161, 6.474357], [2.837948, 5.216812, 5.251859], [6.119812, 3.649616, 15.800865], [4.56152, 1.479049, 16.336619], [6.091704, -0.557488, 17.061887], [4.538622, 4.348201, 17.821642], [6.119991, 2.224373, 18.496937], [4.548785, 0.127718, 19.196262], [6.114255, -1.972841, 19.909008], [4.539212, 5.999325, 0.37301], [6.119909, 3.896573, 1.084573], [4.544273, 1.802816, 1.78244], [6.109902, -0.325281, 2.452232], [4.512541, 4.58139, 3.201705], [6.136323, 2.546169, 3.953832], [4.542504, 0.393309, 4.464307], [4.395898, -1.197777, 14.995729], [4.653379, 3.242896, 13.787056], [3.113295, 0.995741, 13.467951], [4.821139, -1.143077, 12.544274], [3.155974, 3.758678, 11.77186], [4.728448, 1.621323, 11.222417], [3.175782, -0.438767, 10.528867], [4.748067, 4.417588, 9.705785], [3.146573, 2.365894, 9.027339], [4.728615, 0.234641, 8.480504], [3.242103, 5.122582, 7.68473], [4.652923, 2.984966, 6.672117], [3.067397, 0.741086, 6.474725], [5.9916, 5.214909, 5.252026], [9.269431, 3.627955, 15.803005], [7.713567, 1.479568, 16.334749], [9.242186, -0.575316, 17.105897], [7.685471, 4.347314, 17.821045], [9.269949, 2.221077, 18.505356], [7.69302, 0.127551, 19.195222], [9.264527, -1.975814, 19.916148], [7.688651, 5.999168, 0.372594], [9.269809, 3.894802, 1.089103], [7.693546, 1.80297, 1.781833], [9.260415, -0.325157, 2.455298], [7.662609, 4.581425, 3.200657], [9.287426, 2.546967, 3.955195], [7.693577, 0.394071, 4.463968], [7.602175, -1.19814, 14.998522], [7.787012, 3.245234, 13.785035], [6.220983, 0.937064, 14.044265], [7.953754, -1.14194, 12.538132], [6.306166, 3.741925, 11.762646], [7.865056, 1.621098, 11.221004], [6.323492, -0.435206, 10.527398], [7.901147, 4.417504, 9.703704], [6.296823, 2.365279, 9.020904], [7.882771, 0.233775, 8.479556], [6.390858, 5.126622, 7.687106], [7.80463, 2.984997, 6.672935], [6.217996, 0.737069, 6.473282], [9.141315, 5.216879, 5.250473], [1.466993, 0.703291, 14.631323]]}, "relaxed_by_dft_angstrom": {"symbols": ["Mo", "Mo", "Mo", "Mo", "Mo", "Mo", "Mo", "Mo", "Mo", "Mo", "Mo", "Mo", "Mo", "Mo", "Mo", "Mo", "Mo", "Mo", "Mo", "Mo", "Mo", "Mo", "Mo", "Mo", "Mo", "Mo", "Mo", "Mo", "Mo", "Mo", "Mo", "Mo", "Mo", "Mo", "Mo", "Mo", "Mo", "Mo", "Mo", "Mo", "Mo", "Mo", "Mo", "Mo", "Mo", "Mo", "Mo", "Mo", "Mo", "Mo", "Mo", "Mo", "Mo", "Mo", "Mo", "Mo", "Mo", "Mo", "Mo", "Mo", "Mo", "Mo", "Mo", "Mo", "Mo", "Mo", "Mo", "Mo", "Mo", "Mo", "Mo", "Mo", "Mo", "Mo", "Mo", "Mo", "Mo", "Mo", "Mo", "Mo", "Mo", "Mo", "Mo", "Mo", "H"], "cell": [[9.4533, 0.0, 0.0], [0.0, 7.046074, 0.0], [0.0, -3.053299, 20.233088]], "positions": [[2.952069, 3.652992, 15.801078], [1.379151, 1.519898, 16.368201], [2.928673, -0.549696, 17.089262], [1.360238, 4.366058, 17.826789], [2.942703, 2.237598, 18.504396], [1.366954, 0.142536, 19.203769], [2.937916, -1.955731, 19.909608], [1.360102, 6.014536, 0.371137], [2.945668, 3.908848, 1.091201], [1.367587, 1.817781, 1.784763], [2.935151, -0.311379, 2.452408], [1.331639, 4.597048, 3.197777], [2.967716, 2.559606, 3.959888], [1.380269, 0.404399, 4.460024], [1.247875, -1.193487, 15.044902], [1.504205, 3.259833, 13.770167], [9.349659, 0.968661, 13.469607], [1.710334, -1.190681, 12.533006], [9.488516, 3.739214, 11.761697], [1.608273, 1.608101, 11.210798], [9.523803, -0.453461, 10.524163], [1.642517, 4.404497, 9.708883], [9.489688, 2.348169, 9.023005], [1.618384, 0.211837, 8.477451], [0.139232, 5.103553, 7.678142], [1.520245, 2.974812, 6.656451], [9.390474, 0.735879, 6.474245], [2.798393, 5.220752, 5.264234], [6.103017, 3.684947, 15.79236], [4.535934, 1.507885, 16.336305], [6.06994, -0.533369, 17.064807], [4.514446, 4.361509, 17.819287], [6.09031, 2.247296, 18.496996], [4.519245, 0.145848, 19.19627], [6.087342, -1.955396, 19.908267], [4.509748, 6.016572, 0.373913], [6.094073, 3.913569, 1.081607], [4.518721, 1.820091, 1.781315], [6.08598, -0.311226, 2.448839], [4.484397, 4.594931, 3.20135], [6.119055, 2.559666, 3.954669], [4.532586, 0.403251, 4.456838], [4.370249, -1.210917, 15.005507], [4.654643, 3.209238, 13.784921], [3.141381, 0.961361, 13.470968], [4.871807, -1.168688, 12.555665], [3.189699, 3.74483, 11.770201], [4.762918, 1.60591, 11.222291], [3.220616, -0.455284, 10.528725], [4.790926, 4.400176, 9.709874], [3.1838, 2.346843, 9.027323], [4.765754, 0.210513, 8.477249], [3.291734, 5.10501, 7.684509], [4.6736, 2.973355, 6.688461], [3.08844, 0.733738, 6.473393], [5.950755, 5.2198, 5.261323], [9.250565, 3.661482, 15.784732], [7.688574, 1.510694, 16.340237], [9.212617, -0.546912, 17.10286], [7.661697, 4.361532, 17.823425], [9.242974, 2.243511, 18.504183], [7.664657, 0.146348, 19.196528], [9.238646, -1.956635, 19.913511], [7.66372, 6.01574, 0.374471], [9.246768, 3.910096, 1.092446], [7.669236, 1.82009, 1.780987], [9.236781, -0.310644, 2.452873], [7.634031, 4.595862, 3.199993], [9.271179, 2.560692, 3.961381], [7.682722, 0.406753, 4.458166], [7.581895, -1.205952, 15.023066], [7.796401, 3.1756, 13.781976], [6.214855, 0.90362, 14.089267], [8.007524, -1.174775, 12.534754], [6.343133, 3.719779, 11.769566], [7.906062, 1.594429, 11.21678], [6.368775, -0.457026, 10.533927], [7.946941, 4.396733, 9.698603], [6.33438, 2.341537, 9.027847], [7.916037, 0.209403, 8.47442], [6.435602, 5.106462, 7.690913], [7.820774, 2.974154, 6.676471], [6.23646, 0.734, 6.472369], [9.098846, 5.221566, 5.259029], [1.479515, 0.687447, 14.603327]]}}, {"cell": "Σ5(210) tilt boundary with one H", "site": "interstitial, 4 neighbours at 1.94–2.00 Å and the next at 2.75", "energy_from_the_grain_eV": -0.875, "k_mesh": [4, 5, 2], "energy_eV": -417275.58388542244, "stress_GPa": [[1.896, 0.0073, -0.0999], [0.0073, 2.4841, 0.6284], [-0.0999, 0.6284, -0.5075]], "total_site_moment_bohr_magnetons": 0.0, "start_made_by": "relaxation in the learned potential PET-OMat", "start_angstrom": {"symbols": ["Mo", "Mo", "Mo", "Mo", "Mo", "Mo", "Mo", "Mo", "Mo", "Mo", "Mo", "Mo", "Mo", "Mo", "Mo", "Mo", "Mo", "Mo", "Mo", "Mo", "Mo", "Mo", "Mo", "Mo", "Mo", "Mo", "Mo", "Mo", "Mo", "Mo", "Mo", "Mo", "Mo", "Mo", "Mo", "Mo", "Mo", "Mo", "Mo", "Mo", "Mo", "Mo", "Mo", "Mo", "Mo", "Mo", "Mo", "Mo", "Mo", "Mo", "Mo", "Mo", "Mo", "Mo", "Mo", "Mo", "Mo", "Mo", "Mo", "Mo", "Mo", "Mo", "Mo", "Mo", "Mo", "Mo", "Mo", "Mo", "Mo", "Mo", "Mo", "Mo", "Mo", "Mo", "Mo", "Mo", "Mo", "Mo", "Mo", "Mo", "Mo", "Mo", "Mo", "Mo", "H"], "cell": [[9.4533, 0.0, 0.0], [0.0, 7.046074, 0.0], [0.0, -3.053299, 20.233088]], "positions": [[2.962006, 3.584512, 15.823508], [1.403387, 1.444953, 16.367271], [2.92785, -0.61653, 17.113002], [1.374694, 4.308997, 17.838727], [2.962143, 2.178351, 18.510431], [1.384712, 0.088351, 19.209643], [2.953055, -2.015755, 19.923207], [1.37648, 5.95984, 0.379895], [2.959509, 3.860291, 1.09494], [1.381518, 1.767324, 1.789527], [2.947555, -0.35758, 2.463512], [1.347746, 4.550589, 3.211721], [2.976167, 2.520617, 3.958295], [1.382666, 0.366936, 4.475265], [1.250681, -1.23571, 15.028028], [1.503031, 3.309799, 13.785701], [9.367235, 1.036311, 13.506302], [1.679043, -1.130197, 12.549342], [9.47265, 3.780948, 11.770446], [1.586638, 1.649137, 11.216453], [9.494025, -0.416038, 10.535282], [1.618445, 4.442788, 9.710997], [9.462836, 2.384949, 9.030213], [1.594899, 0.251899, 8.489002], [0.120421, 5.139826, 7.689834], [1.508193, 2.989164, 6.660137], [9.370875, 0.745858, 6.479833], [2.815748, 5.200306, 5.261499], [6.114054, 3.589177, 15.814553], [4.55746, 1.428311, 16.319114], [6.077314, -0.605008, 17.081204], [4.528542, 4.304919, 17.830063], [6.110884, 2.177636, 18.499341], [4.538961, 0.088593, 19.200919], [6.103706, -2.014164, 19.916098], [4.529227, 5.959822, 0.377415], [6.109642, 3.860549, 1.091322], [4.533224, 1.768279, 1.787105], [6.098422, -0.357397, 2.459881], [4.499256, 4.550797, 3.210617], [6.127113, 2.520317, 3.956637], [4.533886, 0.367267, 4.473782], [4.377626, -1.206524, 15.017138], [4.649606, 3.286211, 13.790917], [3.119576, 1.031398, 13.511212], [4.842321, -1.102324, 12.581147], [3.170451, 3.783302, 11.771406], [4.740277, 1.652036, 11.218159], [3.193529, -0.415739, 10.539009], [4.769891, 4.444769, 9.714753], [3.162954, 2.384929, 9.031157], [4.745975, 0.252893, 8.490306], [3.272936, 5.140078, 7.691796], [4.659485, 2.990743, 6.670871], [3.070453, 0.745589, 6.480137], [5.967102, 5.199914, 5.2605], [9.266372, 3.584814, 15.821807], [7.704639, 1.428554, 16.317675], [9.226727, -0.616103, 17.108705], [7.675038, 4.305259, 17.82837], [9.259107, 2.178288, 18.509048], [7.684435, 0.08854, 19.199927], [9.25382, -2.015535, 19.922117], [7.677437, 5.959849, 0.376625], [9.259596, 3.860313, 1.094354], [7.683324, 1.768342, 1.786767], [9.24909, -0.357342, 2.463046], [7.649434, 4.550937, 3.209887], [9.277875, 2.520697, 3.958099], [7.684712, 0.367655, 4.473627], [7.559567, -1.206631, 15.010236], [7.805158, 3.289396, 13.790114], [6.242226, 1.035763, 13.58447], [7.986383, -1.103741, 12.571787], [6.321545, 3.776915, 11.773968], [7.885151, 1.652567, 11.21684], [6.342605, -0.413159, 10.544147], [7.920124, 4.444126, 9.712506], [6.312391, 2.385974, 9.028574], [7.895918, 0.252527, 8.48956], [6.421968, 5.141214, 7.691853], [7.810306, 2.990645, 6.669421], [6.22019, 0.743781, 6.479744], [9.116667, 5.200396, 5.260203], [1.480272, 0.658784, 14.634761]]}, "relaxed_by_dft_angstrom": {"symbols": ["Mo", "Mo", "Mo", "Mo", "Mo", "Mo", "Mo", "Mo", "Mo", "Mo", "Mo", "Mo", "Mo", "Mo", "Mo", "Mo", "Mo", "Mo", "Mo", "Mo", "Mo", "Mo", "Mo", "Mo", "Mo", "Mo", "Mo", "Mo", "Mo", "Mo", "Mo", "Mo", "Mo", "Mo", "Mo", "Mo", "Mo", "Mo", "Mo", "Mo", "Mo", "Mo", "Mo", "Mo", "Mo", "Mo", "Mo", "Mo", "Mo", "Mo", "Mo", "Mo", "Mo", "Mo", "Mo", "Mo", "Mo", "Mo", "Mo", "Mo", "Mo", "Mo", "Mo", "Mo", "Mo", "Mo", "Mo", "Mo", "Mo", "Mo", "Mo", "Mo", "Mo", "Mo", "Mo", "Mo", "Mo", "Mo", "Mo", "Mo", "Mo", "Mo", "Mo", "Mo", "H"], "cell": [[9.4533, 0.0, 0.0], [0.0, 7.046074, 0.0], [0.0, -3.053299, 20.233088]], "positions": [[2.962361, 3.601108, 15.817963], [1.391171, 1.460402, 16.363847], [2.921572, -0.60294, 17.105494], [1.362252, 4.315827, 17.835973], [2.949217, 2.185192, 18.507399], [1.371318, 0.091968, 19.207391], [2.939411, -2.010416, 19.918674], [1.363117, 5.963316, 0.37888], [2.94551, 3.861794, 1.094929], [1.367641, 1.768801, 1.790169], [2.933901, -0.35635, 2.463473], [1.334715, 4.549068, 3.212255], [2.962223, 2.516571, 3.960926], [1.375777, 0.358679, 4.476029], [1.235403, -1.233945, 15.043998], [1.514456, 3.290129, 13.787803], [9.3752, 1.028515, 13.517646], [1.703188, -1.147287, 12.53638], [9.487968, 3.77997, 11.772338], [1.606988, 1.652788, 11.219956], [9.514163, -0.411808, 10.543733], [1.641012, 4.444824, 9.709254], [9.480639, 2.388552, 9.029791], [1.610306, 0.25623, 8.492483], [0.14505, 5.142287, 7.687165], [1.515294, 2.986813, 6.645991], [9.374824, 0.749603, 6.483586], [2.804185, 5.193689, 5.265112], [6.11126, 3.597196, 15.813382], [4.547996, 1.435538, 16.324188], [6.067471, -0.597201, 17.083733], [4.516109, 4.309757, 17.831408], [6.097985, 2.185236, 18.501], [4.524898, 0.092375, 19.201341], [6.089729, -2.009957, 19.917224], [4.515196, 5.96362, 0.378827], [6.095569, 3.862412, 1.090485], [4.519411, 1.769567, 1.788062], [6.08488, -0.357315, 2.460975], [4.486588, 4.549009, 3.211012], [6.113749, 2.516258, 3.958038], [4.527135, 0.359595, 4.474441], [4.383563, -1.216346, 15.019332], [4.658916, 3.259623, 13.793105], [3.131405, 1.011286, 13.513088], [4.852605, -1.114059, 12.578458], [3.184707, 3.783568, 11.775296], [4.760959, 1.650388, 11.220244], [3.213605, -0.412001, 10.538448], [4.792149, 4.444931, 9.712568], [3.179402, 2.389845, 9.029127], [4.762326, 0.25415, 8.491398], [3.297324, 5.142642, 7.68786], [4.667251, 2.988786, 6.66371], [3.073189, 0.747899, 6.482956], [5.95384, 5.193857, 5.265787], [9.259823, 3.60692, 15.810814], [7.701386, 1.43595, 16.31893], [9.212881, -0.602536, 17.107768], [7.663787, 4.310669, 17.829853], [9.247923, 2.186316, 18.505665], [7.670759, 0.093387, 19.202462], [9.24011, -2.010993, 19.919713], [7.664962, 5.964162, 0.37829], [9.246278, 3.861717, 1.094184], [7.669658, 1.769787, 1.788371], [9.235825, -0.356627, 2.463149], [7.636733, 4.549514, 3.21096], [9.26536, 2.516573, 3.960336], [7.678315, 0.360393, 4.474261], [7.542317, -1.206596, 15.012953], [7.804041, 3.26487, 13.791609], [6.247318, 1.020638, 13.588708], [8.005502, -1.118554, 12.573011], [6.335107, 3.775343, 11.775027], [7.904551, 1.651566, 11.22035], [6.361281, -0.413974, 10.548996], [7.944298, 4.444463, 9.711419], [6.329393, 2.387124, 9.028971], [7.91066, 0.25442, 8.491786], [6.446313, 5.141482, 7.691658], [7.818709, 2.98947, 6.661877], [6.224782, 0.745672, 6.483701], [9.102865, 5.194605, 5.265024], [1.491141, 0.649331, 14.602833]]}}, {"cell": "Σ5(210) tilt boundary with one H", "site": "interstitial, 4 neighbours at 1.93–1.99 Å and the next at 2.54", "energy_from_the_grain_eV": -0.82, "k_mesh": [4, 5, 2], "energy_eV": -417275.5296423815, "stress_GPa": [[1.849, 0.0092, -0.0908], [0.0092, 2.4584, 0.6083], [-0.0908, 0.6083, -0.4128]], "total_site_moment_bohr_magnetons": 0.0, "start_made_by": "relaxation in the learned potential PET-OMat", "start_angstrom": {"symbols": ["Mo", "Mo", "Mo", "Mo", "Mo", "Mo", "Mo", "Mo", "Mo", "Mo", "Mo", "Mo", "Mo", "Mo", "Mo", "Mo", "Mo", "Mo", "Mo", "Mo", "Mo", "Mo", "Mo", "Mo", "Mo", "Mo", "Mo", "Mo", "Mo", "Mo", "Mo", "Mo", "Mo", "Mo", "Mo", "Mo", "Mo", "Mo", "Mo", "Mo", "Mo", "Mo", "Mo", "Mo", "Mo", "Mo", "Mo", "Mo", "Mo", "Mo", "Mo", "Mo", "Mo", "Mo", "Mo", "Mo", "Mo", "Mo", "Mo", "Mo", "Mo", "Mo", "Mo", "Mo", "Mo", "Mo", "Mo", "Mo", "Mo", "Mo", "Mo", "Mo", "Mo", "Mo", "Mo", "Mo", "Mo", "Mo", "Mo", "Mo", "Mo", "Mo", "Mo", "Mo", "H"], "cell": [[9.4533, 0.0, 0.0], [0.0, 7.046074, 0.0], [0.0, -3.053299, 20.233088]], "positions": [[2.979089, 3.603287, 15.809424], [1.425793, 1.438351, 16.316996], [2.952698, -0.600931, 17.103135], [1.395953, 4.313936, 17.825856], [2.977893, 2.189625, 18.496815], [1.402893, 0.097856, 19.199183], [2.971756, -2.006573, 19.917356], [1.3958, 5.968179, 0.372827], [2.976337, 3.869385, 1.090623], [1.399468, 1.775779, 1.785259], [2.96586, -0.349258, 2.460205], [1.369989, 4.558274, 3.207063], [2.989283, 2.526261, 3.95749], [1.394807, 0.374751, 4.473372], [1.274175, -1.212819, 15.031319], [1.486585, 3.276167, 13.790714], [9.3721, 1.026754, 13.578544], [1.599095, -1.137243, 12.534443], [9.437406, 3.764608, 11.773316], [1.550707, 1.634153, 11.226141], [9.449864, -0.424284, 10.540464], [1.576125, 4.429311, 9.713227], [9.429871, 2.372601, 9.036345], [1.562406, 0.24147, 8.489178], [0.061479, 5.12977, 7.693326], [1.491664, 2.985974, 6.673298], [9.361146, 0.740441, 6.482194], [2.854389, 5.204501, 5.256529], [6.130257, 3.592305, 15.817382], [4.563986, 1.440096, 16.319713], [6.109116, -0.595488, 17.104151], [4.547486, 4.312612, 17.829794], [6.129352, 2.187884, 18.501905], [4.553784, 0.09798, 19.201182], [6.122997, -2.006079, 19.918997], [4.546438, 5.967766, 0.374287], [6.127873, 3.868843, 1.091392], [4.550528, 1.77569, 1.785954], [6.11681, -0.349572, 2.460561], [4.520869, 4.558012, 3.208515], [6.140394, 2.526256, 3.958048], [4.545378, 0.374254, 4.473684], [4.498172, -1.209284, 15.052033], [4.643221, 3.278369, 13.79221], [3.070922, 1.064739, 13.579822], [4.789877, -1.134248, 12.556781], [3.136488, 3.76496, 11.775378], [4.703658, 1.633941, 11.229254], [3.151864, -0.424465, 10.539783], [4.727901, 4.430565, 9.717645], [3.128329, 2.373355, 9.038866], [4.714501, 0.242062, 8.49113], [3.215385, 5.129732, 7.695293], [4.642649, 2.986632, 6.676269], [3.060305, 0.740842, 6.482517], [6.007114, 5.205004, 5.257323], [9.27991, 3.596915, 15.815361], [7.722739, 1.440001, 16.320767], [9.254319, -0.594688, 17.093097], [7.699172, 4.313827, 17.829979], [9.281196, 2.187972, 18.499652], [7.706537, 0.098342, 19.201415], [9.274811, -2.005439, 19.916418], [7.697926, 5.968551, 0.374], [9.278798, 3.868941, 1.090204], [7.70183, 1.775469, 1.786424], [9.268313, -0.349158, 2.459681], [7.671981, 4.55821, 3.207366], [9.291522, 2.526241, 3.957414], [7.696646, 0.374256, 4.473335], [7.59324, -1.20913, 15.019734], [7.792035, 3.280794, 13.79356], [6.220707, 1.026711, 13.575435], [7.932969, -1.115866, 12.584891], [6.289029, 3.769034, 11.775338], [7.853103, 1.635337, 11.230866], [6.303305, -0.423807, 10.547093], [7.878331, 4.432151, 9.718775], [6.278879, 2.372601, 9.038393], [7.863719, 0.243306, 8.489439], [6.36497, 5.129654, 7.69557], [7.793626, 2.987946, 6.677639], [6.211216, 0.740102, 6.48322], [9.159012, 5.2048, 5.25555], [3.029993, -0.924795, 13.851875]]}, "relaxed_by_dft_angstrom": {"symbols": ["Mo", "Mo", "Mo", "Mo", "Mo", "Mo", "Mo", "Mo", "Mo", "Mo", "Mo", "Mo", "Mo", "Mo", "Mo", "Mo", "Mo", "Mo", "Mo", "Mo", "Mo", "Mo", "Mo", "Mo", "Mo", "Mo", "Mo", "Mo", "Mo", "Mo", "Mo", "Mo", "Mo", "Mo", "Mo", "Mo", "Mo", "Mo", "Mo", "Mo", "Mo", "Mo", "Mo", "Mo", "Mo", "Mo", "Mo", "Mo", "Mo", "Mo", "Mo", "Mo", "Mo", "Mo", "Mo", "Mo", "Mo", "Mo", "Mo", "Mo", "Mo", "Mo", "Mo", "Mo", "Mo", "Mo", "Mo", "Mo", "Mo", "Mo", "Mo", "Mo", "Mo", "Mo", "Mo", "Mo", "Mo", "Mo", "Mo", "Mo", "Mo", "Mo", "Mo", "Mo", "H"], "cell": [[9.4533, 0.0, 0.0], [0.0, 7.046074, 0.0], [0.0, -3.053299, 20.233088]], "positions": [[2.960744, 3.603429, 15.813374], [1.387311, 1.442423, 16.322405], [2.906805, -0.589324, 17.103485], [1.357422, 4.319906, 17.826942], [2.939896, 2.196531, 18.501525], [1.362904, 0.103134, 19.200319], [2.931911, -2.001158, 19.916516], [1.357048, 5.971854, 0.373835], [2.938078, 3.870982, 1.092284], [1.36116, 1.777888, 1.784971], [2.92839, -0.349135, 2.459932], [1.329306, 4.557547, 3.207927], [2.959684, 2.522863, 3.959537], [1.372232, 0.367106, 4.470038], [1.186306, -1.248827, 15.026996], [1.528011, 3.220727, 13.785462], [9.401349, 1.013659, 13.613844], [1.687675, -1.164289, 12.499586], [9.499287, 3.75855, 11.777428], [1.616275, 1.633547, 11.215546], [9.524826, -0.42664, 10.545392], [1.649606, 4.424613, 9.694614], [9.492039, 2.373143, 9.030918], [1.619136, 0.239297, 8.487481], [0.148964, 5.130225, 7.686266], [1.517204, 2.978317, 6.644264], [9.379216, 0.743807, 6.482206], [2.79411, 5.198552, 5.265081], [6.110728, 3.596465, 15.817689], [4.539582, 1.453908, 16.325324], [6.064835, -0.585985, 17.096884], [4.510002, 4.318091, 17.835583], [6.091024, 2.192994, 18.505201], [4.516118, 0.103399, 19.201003], [6.083168, -2.000645, 19.917875], [4.507341, 5.970804, 0.377448], [6.090198, 3.86989, 1.093471], [4.512397, 1.777475, 1.786263], [6.079446, -0.350023, 2.459896], [4.480005, 4.556313, 3.211811], [6.11046, 2.523072, 3.958935], [4.524382, 0.36507, 4.471579], [4.448677, -1.216878, 15.077376], [4.652862, 3.264956, 13.784744], [3.110509, 1.048638, 13.518827], [4.888972, -1.135277, 12.571361], [3.195558, 3.766672, 11.75964], [4.769481, 1.63457, 11.227774], [3.228512, -0.426773, 10.533834], [4.804435, 4.429746, 9.706797], [3.193624, 2.37601, 9.024414], [4.775186, 0.244049, 8.489413], [3.307659, 5.131243, 7.683444], [4.669269, 2.981344, 6.634664], [3.078704, 0.743933, 6.479825], [5.949738, 5.198478, 5.268533], [9.259739, 3.605285, 15.812081], [7.692353, 1.443312, 16.317574], [9.211696, -0.585084, 17.087161], [7.660252, 4.319235, 17.82728], [9.243881, 2.192249, 18.499948], [7.667127, 0.102465, 19.199101], [9.234479, -2.001134, 19.914249], [7.658651, 5.972259, 0.375728], [9.240936, 3.87042, 1.090186], [7.664737, 1.77863, 1.785826], [9.230782, -0.349444, 2.457927], [7.631092, 4.556964, 3.20867], [9.262764, 2.523898, 3.956691], [7.67541, 0.366988, 4.468544], [7.527638, -1.214144, 15.011154], [7.813198, 3.256023, 13.792083], [6.254624, 1.014658, 13.574581], [8.021845, -1.125182, 12.585038], [6.346803, 3.769289, 11.775331], [7.91792, 1.63333, 11.230488], [6.373745, -0.423433, 10.549804], [7.953441, 4.429565, 9.717928], [6.343231, 2.377085, 9.032963], [7.921003, 0.240469, 8.493203], [6.455321, 5.133332, 7.693658], [7.821528, 2.984821, 6.676066], [6.234593, 0.746856, 6.483371], [9.097223, 5.198826, 5.264918], [2.844343, -0.786438, 14.037668]]}}], "run_times": ["r²SCAN equation of state in the DFT code (1 atoms): 13 s on 16 vCPUs (Intel Xeon).", "vibrations with the learned potential PET-OMat (128 atoms): 84 s on 16 vCPUs (AMD EPYC).", "search for sites, and vibrations, with the learned potential PET-OMat, 4 runs (84 to 128 atoms): 161 to 250 s each on 16 vCPUs (AMD EPYC, Intel Xeon).", "r²SCAN relaxation, 9 runs (84 to 128 atoms): 46 to 1,452 s each on 16 vCPUs (AMD EPYC, Intel Xeon).", "r²SCAN relaxation, 5 runs (96 to 129 atoms): 144 to 324 s each on 60 vCPUs (AMD EPYC).", "search for the boundary's structure with the learned potential PET-OMat, 3 runs (84 to 108 atoms): 34 to 50 s each on 16 vCPUs (AMD EPYC)."]}